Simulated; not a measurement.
{"material": "Au in Pd at 800 K", "family": "solutes at the grain boundaries of liners, plugs and other chip metals", "design": {"metal": "Pd", "solute": "Au", "kelvin": 800}, "subject": "A solute's segregation to high-angle grain boundaries of a metal", "method": "The DFT code: r²SCAN with PAW at 420 eV and Gaussian smearing of 0.2 eV, extrapolated to none, with spin where the host is Co, and a starting spin on solutes that may keep one. One solute lies in a crystal of 96 to 128 atoms, or at one of three high-angle boundaries in a periodic bicrystal of 80 to 112. The learned potential PET-OMat (or PET-MAD, for Ti, and for O and F in Co, Mo and W) picks up to four sites at each, and DFT relaxes them. The boundaries' widths, the harmonic vibrations and the thermal expansion come from such a potential. White and Coghlan's isotherm combines the sites. Each energy is corrected, from DFT's stress, for the strain that the cell would release if the grain could swell or the boundary widen. The boundary's stiffness is the potential's.", "check_against_measurements": {"summary": "No usable free energy of one solute was found measured in any of these metals, so the checks are on others. On fourteen pairs in Cu, Ni, Al, Pt and Nb, the change between two solutes was 0.28 eV off, against 0.46 for predicting no change, and on ten in Fe it was 0.55 against 0.35, mostly since P and S were 1.1 and 0.7 eV too strong, with nearly every large change in the right direction. The measured values were about 0.6 of ours, so the error grows with the strength. Four pairs in hcp metals were checked, which is too few for a verdict. Ca and Y in Mg (−0.37 and −0.25 eV) were near the −0.32 and −0.27 that we derived from single boundaries' profiles (Mouhib 2024, whose own value from the peak is about −0.16, and Robson 2016). Co and Cr in Zr were too strong by 1.2 and 0.5 eV, against tracer diffusion's −0.07 and 0 (Corvalán Moya 2007), and the cause is unchecked. In an as-grown Ru film, which needn't be at equilibrium, one impurity that segregates in our calculation wasn't enriched at the boundaries (Wang and co-workers). Nothing checks the deepest site or the added volume, and the clean boundaries' energies, which the reports print, failed a check against hot metals, by threefold in W and Mo.", "properties": {"free energy of segregation to the boundaries": {"bar": "unchecked", "least_change_taken_as_resolved": "0.7 eV"}}, "failed": {"a clean boundary's energy": "an error in a change of 0.60 in the logarithm, against a bar of 0.30 and 0.50 for predicting no change"}}, "limits": "Three ordered boundaries stand for a polycrystal's. The sites fill independently, so solutes neither attract nor repel one another, beyond their own images 5 to 10 Å away. Whether the solute would dissolve or precipitate isn't tested. A site is set aside if the boundary rebuilds around it and stays so without the solute. In the small cell one grain can slide about 1 Å towards a solute. Such sites are kept, and their number is rough. A solute with no preference comes out near −0.05 eV, since the sites that are counted can make several monolayers. The boundaries in Ti, hcp Co and Au include twins or other boundaries of low energy, since some that are more general rebuild in the potential. r²SCAN in the DFT code gives hcp Co a fault of −75 mJ/m², against a measured 27 (Korner 1983), and magnetises Pd, which is held nonmagnetic here. The causes are unchecked. A solute with spin starts from one state in each cell, and no lower one is sought. In test cells of non-magnetic metals, of which only Cu's had a grain boundary, other starts lowered none by more than 0.13 eV, except Co in Au (0.7 eV). At the twist boundaries of Ti and hcp Co, the k-mesh lacks some of the cell's symmetry along its long axis, which the DFT code may warn of. The effect wasn't measured.", "values": [{"property": "volume that one dissolved atom adds", "value": 2.551, "unit": "Å³"}, {"property": "free energy of segregation to the boundaries", "value": -0.109, "unit": "eV"}, {"property": "segregation energy at the deepest site that was calculated", "value": -0.222, "unit": "eV"}], "free_energy_of_segregation_eV_by_kelvin": {"400": -0.108, "500": -0.106, "600": -0.106, "700": -0.107, "800": -0.109, "900": -0.112}, "report": "Pd is fcc here, with a = 3.908 Å and a bulk modulus of 184 GPa.\nIn the grain, Au (in place of one Pd, 12 neighbours at 2.78 Å and the next at 3.91) changes the volume by +2.55 Å³, or +17% of one Pd atom's. The learned potential PET-OMat relaxed that cell, and r²SCAN's forces on it were too small to ask for a further step.\nThe energy to move one Au from the grain to each site, without vibrations, so that a negative one attracts it. The learned potential PET-OMat picked and first relaxed these sites, and r²SCAN in the DFT code relaxed them further wherever its forces asked for that. A site's number names a place in that clean boundary, and is the same for every solute in this metal. Its count can take in other sites that are nearly alike.\n  Σ5(210) tilt, clean 0.96 J/m² at 0 K:\n    -0.22 eV, counted as 5.9 sites/nm² (in place of one Pd, 0.0 Å from site 4, 12 neighbours at 2.85–2.97 Å and the next at 3.84)\n    -0.10 eV, counted as 11.7 sites/nm² (in place of one Pd, 0.1 Å from site 3, 11 neighbours at 2.70–2.94 Å and the next at 3.58)\n    -0.03 eV, counted as 23.4 sites/nm² (in place of one Pd, 0.0 Å from site 6, 12 neighbours at 2.72–2.90 Å and the next at 3.74)\n  Σ9(221) tilt, clean 0.80 J/m² at 0 K:\n    -0.07 eV, counted as 8.7 sites/nm² (in place of one Pd, 0.1 Å from site 5, with like sites only 2.76 Å apart, 12 neighbours at 2.74–3.27 Å and the next at 3.77)\n    -0.03 eV, counted as 8.7 sites/nm² (in place of one Pd, 0.0 Å from site 6, with like sites only 2.76 Å apart, 11 neighbours at 2.72–2.89 Å and the next at 3.79)\n    -0.02 eV, counted as 8.7 sites/nm² (in place of one Pd, 0.1 Å from site 3, with like sites only 2.76 Å apart, 11 neighbours at 2.63–3.21 Å and the next at 3.75)\n  Σ5(100) twist, clean 0.73 J/m² at 0 K:\n    -0.20 eV, counted as 5.2 sites/nm² (in place of one Pd, 0.0 Å from site 2, 12 neighbours at 2.85–2.89 Å and the next at 3.85)\n    -0.07 eV, counted as 21.0 sites/nm² (in place of one Pd, 0.1 Å from site 1, with like sites only 2.55 Å apart, 10 neighbours at 2.59–2.89 Å and the next at 3.41)\n    -0.04 eV, counted as 21.0 sites/nm² (in place of one Pd, 0.0 Å from site 3, with like sites only 2.72 Å apart, 12 neighbours at 2.73–2.89 Å and the next at 3.84)\nTo the three boundaries together, at 800 K and a quarter of a monolayer, the free energy of segregation is -0.11 eV. It would be -0.16 without the vibrations and thermal expansion, which are the learned potential's, on the structures that it relaxed.", "cells": [{"cell": "clean grain", "k_mesh": [6, 6, 6], "energy_eV": -754458.8097940629, "stress_GPa": [[-0.1881, 0.0, 0.0], [0.0, -0.1881, -0.0], [0.0, -0.0, -0.1881]], "total_site_moment_bohr_magnetons": 0.0, "start_made_by": "the ideal lattice", "start_angstrom": {"symbols": ["Pd", "Pd", "Pd", "Pd", "Pd", "Pd", "Pd", "Pd", "Pd", "Pd", "Pd", "Pd", "Pd", "Pd", "Pd", "Pd", "Pd", "Pd", "Pd", "Pd", "Pd", "Pd", "Pd", "Pd", "Pd", "Pd", "Pd", "Pd", "Pd", "Pd", "Pd", "Pd", "Pd", "Pd", "Pd", "Pd", "Pd", "Pd", "Pd", "Pd", "Pd", "Pd", "Pd", "Pd", "Pd", "Pd", "Pd", "Pd", "Pd", "Pd", "Pd", "Pd", "Pd", "Pd", "Pd", "Pd", "Pd", "Pd", "Pd", "Pd", "Pd", "Pd", "Pd", "Pd", "Pd", "Pd", "Pd", "Pd", "Pd", "Pd", "Pd", "Pd", "Pd", "Pd", "Pd", "Pd", "Pd", "Pd", "Pd", "Pd", "Pd", "Pd", "Pd", "Pd", "Pd", "Pd", "Pd", "Pd", "Pd", "Pd", "Pd", "Pd", "Pd", "Pd", "Pd", "Pd", "Pd", "Pd", "Pd", "Pd", "Pd", "Pd", "Pd", "Pd", "Pd", "Pd", "Pd", "Pd"], "cell": [[11.7243, 0.0, 0.0], [0.0, 11.7243, 0.0], [0.0, 0.0, 11.7243]], "positions": [[0.0, 0.0, 0.0], [0.0, 1.95405, 1.95405], [1.95405, 0.0, 1.95405], [1.95405, 1.95405, 0.0], [0.0, 0.0, 3.9081], [0.0, 1.95405, 5.86215], [1.95405, 0.0, 5.86215], [1.95405, 1.95405, 3.9081], [0.0, 0.0, 7.8162], [0.0, 1.95405, 9.77025], [1.95405, 0.0, 9.77025], [1.95405, 1.95405, 7.8162], [0.0, 3.9081, 0.0], [0.0, 5.86215, 1.95405], [1.95405, 3.9081, 1.95405], [1.95405, 5.86215, 0.0], [0.0, 3.9081, 3.9081], [0.0, 5.86215, 5.86215], [1.95405, 3.9081, 5.86215], [1.95405, 5.86215, 3.9081], [0.0, 3.9081, 7.8162], [0.0, 5.86215, 9.77025], [1.95405, 3.9081, 9.77025], [1.95405, 5.86215, 7.8162], [0.0, 7.8162, 0.0], [0.0, 9.77025, 1.95405], [1.95405, 7.8162, 1.95405], [1.95405, 9.77025, 0.0], [0.0, 7.8162, 3.9081], [0.0, 9.77025, 5.86215], [1.95405, 7.8162, 5.86215], [1.95405, 9.77025, 3.9081], [0.0, 7.8162, 7.8162], [0.0, 9.77025, 9.77025], [1.95405, 7.8162, 9.77025], [1.95405, 9.77025, 7.8162], [3.9081, 0.0, 0.0], [3.9081, 1.95405, 1.95405], [5.86215, 0.0, 1.95405], [5.86215, 1.95405, 0.0], [3.9081, 0.0, 3.9081], [3.9081, 1.95405, 5.86215], [5.86215, 0.0, 5.86215], [5.86215, 1.95405, 3.9081], [3.9081, 0.0, 7.8162], [3.9081, 1.95405, 9.77025], [5.86215, 0.0, 9.77025], [5.86215, 1.95405, 7.8162], [3.9081, 3.9081, 0.0], [3.9081, 5.86215, 1.95405], [5.86215, 3.9081, 1.95405], [5.86215, 5.86215, 0.0], [3.9081, 3.9081, 3.9081], [3.9081, 5.86215, 5.86215], [5.86215, 3.9081, 5.86215], [5.86215, 5.86215, 3.9081], [3.9081, 3.9081, 7.8162], [3.9081, 5.86215, 9.77025], [5.86215, 3.9081, 9.77025], [5.86215, 5.86215, 7.8162], [3.9081, 7.8162, 0.0], [3.9081, 9.77025, 1.95405], [5.86215, 7.8162, 1.95405], [5.86215, 9.77025, 0.0], [3.9081, 7.8162, 3.9081], [3.9081, 9.77025, 5.86215], [5.86215, 7.8162, 5.86215], [5.86215, 9.77025, 3.9081], [3.9081, 7.8162, 7.8162], [3.9081, 9.77025, 9.77025], [5.86215, 7.8162, 9.77025], [5.86215, 9.77025, 7.8162], [7.8162, 0.0, 0.0], [7.8162, 1.95405, 1.95405], [9.77025, 0.0, 1.95405], [9.77025, 1.95405, 0.0], [7.8162, 0.0, 3.9081], [7.8162, 1.95405, 5.86215], [9.77025, 0.0, 5.86215], [9.77025, 1.95405, 3.9081], [7.8162, 0.0, 7.8162], [7.8162, 1.95405, 9.77025], [9.77025, 0.0, 9.77025], [9.77025, 1.95405, 7.8162], [7.8162, 3.9081, 0.0], [7.8162, 5.86215, 1.95405], [9.77025, 3.9081, 1.95405], [9.77025, 5.86215, 0.0], [7.8162, 3.9081, 3.9081], [7.8162, 5.86215, 5.86215], [9.77025, 3.9081, 5.86215], [9.77025, 5.86215, 3.9081], [7.8162, 3.9081, 7.8162], [7.8162, 5.86215, 9.77025], [9.77025, 3.9081, 9.77025], [9.77025, 5.86215, 7.8162], [7.8162, 7.8162, 0.0], [7.8162, 9.77025, 1.95405], [9.77025, 7.8162, 1.95405], [9.77025, 9.77025, 0.0], [7.8162, 7.8162, 3.9081], [7.8162, 9.77025, 5.86215], [9.77025, 7.8162, 5.86215], [9.77025, 9.77025, 3.9081], [7.8162, 7.8162, 7.8162], [7.8162, 9.77025, 9.77025], [9.77025, 7.8162, 9.77025], [9.77025, 9.77025, 7.8162]]}, "relaxed_by_dft_angstrom": {"symbols": ["Pd", "Pd", "Pd", "Pd", "Pd", "Pd", "Pd", "Pd", "Pd", "Pd", "Pd", "Pd", "Pd", "Pd", "Pd", "Pd", "Pd", "Pd", "Pd", "Pd", "Pd", "Pd", "Pd", "Pd", "Pd", "Pd", "Pd", "Pd", "Pd", "Pd", "Pd", "Pd", "Pd", "Pd", "Pd", "Pd", "Pd", "Pd", "Pd", "Pd", "Pd", "Pd", "Pd", "Pd", "Pd", "Pd", "Pd", "Pd", "Pd", "Pd", "Pd", "Pd", "Pd", "Pd", "Pd", "Pd", "Pd", "Pd", "Pd", "Pd", "Pd", "Pd", "Pd", "Pd", "Pd", "Pd", "Pd", "Pd", "Pd", "Pd", "Pd", "Pd", "Pd", "Pd", "Pd", "Pd", "Pd", "Pd", "Pd", "Pd", "Pd", "Pd", "Pd", "Pd", "Pd", "Pd", "Pd", "Pd", "Pd", "Pd", "Pd", "Pd", "Pd", "Pd", "Pd", "Pd", "Pd", "Pd", "Pd", "Pd", "Pd", "Pd", "Pd", "Pd", "Pd", "Pd", "Pd", "Pd"], "cell": [[11.7243, 0.0, 0.0], [0.0, 11.7243, 0.0], [0.0, 0.0, 11.7243]], "positions": [[0.0, 0.0, 0.0], [0.0, 1.95405, 1.95405], [1.95405, 0.0, 1.95405], [1.95405, 1.95405, 0.0], [0.0, 0.0, 3.9081], [0.0, 1.95405, 5.86215], [1.95405, 0.0, 5.86215], [1.95405, 1.95405, 3.9081], [0.0, 0.0, 7.8162], [0.0, 1.95405, 9.77025], [1.95405, 0.0, 9.77025], [1.95405, 1.95405, 7.8162], [0.0, 3.9081, 0.0], [0.0, 5.86215, 1.95405], [1.95405, 3.9081, 1.95405], [1.95405, 5.86215, 0.0], [0.0, 3.9081, 3.9081], [0.0, 5.86215, 5.86215], [1.95405, 3.9081, 5.86215], [1.95405, 5.86215, 3.9081], [0.0, 3.9081, 7.8162], [0.0, 5.86215, 9.77025], [1.95405, 3.9081, 9.77025], [1.95405, 5.86215, 7.8162], [0.0, 7.8162, 0.0], [0.0, 9.77025, 1.95405], [1.95405, 7.8162, 1.95405], [1.95405, 9.77025, 0.0], [0.0, 7.8162, 3.9081], [0.0, 9.77025, 5.86215], [1.95405, 7.8162, 5.86215], [1.95405, 9.77025, 3.9081], [0.0, 7.8162, 7.8162], [0.0, 9.77025, 9.77025], [1.95405, 7.8162, 9.77025], [1.95405, 9.77025, 7.8162], [3.9081, 0.0, 0.0], [3.9081, 1.95405, 1.95405], [5.86215, 0.0, 1.95405], [5.86215, 1.95405, 0.0], [3.9081, 0.0, 3.9081], [3.9081, 1.95405, 5.86215], [5.86215, 0.0, 5.86215], [5.86215, 1.95405, 3.9081], [3.9081, 0.0, 7.8162], [3.9081, 1.95405, 9.77025], [5.86215, 0.0, 9.77025], [5.86215, 1.95405, 7.8162], [3.9081, 3.9081, 0.0], [3.9081, 5.86215, 1.95405], [5.86215, 3.9081, 1.95405], [5.86215, 5.86215, 0.0], [3.9081, 3.9081, 3.9081], [3.9081, 5.86215, 5.86215], [5.86215, 3.9081, 5.86215], [5.86215, 5.86215, 3.9081], [3.9081, 3.9081, 7.8162], [3.9081, 5.86215, 9.77025], [5.86215, 3.9081, 9.77025], [5.86215, 5.86215, 7.8162], [3.9081, 7.8162, 0.0], [3.9081, 9.77025, 1.95405], [5.86215, 7.8162, 1.95405], [5.86215, 9.77025, 0.0], [3.9081, 7.8162, 3.9081], [3.9081, 9.77025, 5.86215], [5.86215, 7.8162, 5.86215], [5.86215, 9.77025, 3.9081], [3.9081, 7.8162, 7.8162], [3.9081, 9.77025, 9.77025], [5.86215, 7.8162, 9.77025], [5.86215, 9.77025, 7.8162], [7.8162, 0.0, 0.0], [7.8162, 1.95405, 1.95405], [9.77025, 0.0, 1.95405], [9.77025, 1.95405, 0.0], [7.8162, 0.0, 3.9081], [7.8162, 1.95405, 5.86215], [9.77025, 0.0, 5.86215], [9.77025, 1.95405, 3.9081], [7.8162, 0.0, 7.8162], [7.8162, 1.95405, 9.77025], [9.77025, 0.0, 9.77025], [9.77025, 1.95405, 7.8162], [7.8162, 3.9081, 0.0], [7.8162, 5.86215, 1.95405], [9.77025, 3.9081, 1.95405], [9.77025, 5.86215, 0.0], [7.8162, 3.9081, 3.9081], [7.8162, 5.86215, 5.86215], [9.77025, 3.9081, 5.86215], [9.77025, 5.86215, 3.9081], [7.8162, 3.9081, 7.8162], [7.8162, 5.86215, 9.77025], [9.77025, 3.9081, 9.77025], [9.77025, 5.86215, 7.8162], [7.8162, 7.8162, 0.0], [7.8162, 9.77025, 1.95405], [9.77025, 7.8162, 1.95405], [9.77025, 9.77025, 0.0], [7.8162, 7.8162, 3.9081], [7.8162, 9.77025, 5.86215], [9.77025, 7.8162, 5.86215], [9.77025, 9.77025, 3.9081], [7.8162, 7.8162, 7.8162], [7.8162, 9.77025, 9.77025], [9.77025, 7.8162, 9.77025], [9.77025, 9.77025, 7.8162]]}}, {"cell": "grain with one Au", "site": "in place of one Pd, 12 neighbours at 2.78 Å and the next at 3.91", "energy_from_the_grain_eV": 0.0, "k_mesh": [6, 6, 6], "energy_eV": -760636.7653471243, "stress_GPa": [[-0.4801, 0.0, -0.0], [0.0, -0.4801, -0.0], [-0.0, -0.0, -0.4801]], "total_site_moment_bohr_magnetons": 0.0, "start_made_by": "relaxation in the learned potential PET-OMat", "start_angstrom": {"symbols": ["Au", "Pd", "Pd", "Pd", "Pd", "Pd", "Pd", "Pd", "Pd", "Pd", "Pd", "Pd", "Pd", "Pd", "Pd", "Pd", "Pd", "Pd", "Pd", "Pd", "Pd", "Pd", "Pd", "Pd", "Pd", "Pd", "Pd", "Pd", "Pd", "Pd", "Pd", "Pd", "Pd", "Pd", "Pd", "Pd", "Pd", "Pd", "Pd", "Pd", "Pd", "Pd", "Pd", "Pd", "Pd", "Pd", "Pd", "Pd", "Pd", "Pd", "Pd", "Pd", "Pd", "Pd", "Pd", "Pd", "Pd", "Pd", "Pd", "Pd", "Pd", "Pd", "Pd", "Pd", "Pd", "Pd", "Pd", "Pd", "Pd", "Pd", "Pd", "Pd", "Pd", "Pd", "Pd", "Pd", "Pd", "Pd", "Pd", "Pd", "Pd", "Pd", "Pd", "Pd", "Pd", "Pd", "Pd", "Pd", "Pd", "Pd", "Pd", "Pd", "Pd", "Pd", "Pd", "Pd", "Pd", "Pd", "Pd", "Pd", "Pd", "Pd", "Pd", "Pd", "Pd", "Pd", "Pd", "Pd"], "cell": [[11.7243, 0.0, 0.0], [0.0, 11.7243, 0.0], [0.0, 0.0, 11.7243]], "positions": [[0.001142, 0.002503, 0.005775], [0.001142, 1.970516, 1.973788], [1.969154, 0.002503, 1.973788], [1.969154, 1.970516, 0.005775], [0.001142, 0.002503, 3.918922], [0.001142, 1.958461, 5.867925], [1.9571, 0.002503, 5.867925], [1.957406, 1.958768, 3.917143], [0.001142, 0.002503, 7.816928], [0.001142, 1.970516, 9.762062], [1.969154, 0.002503, 9.762062], [1.957406, 1.958768, 7.818707], [0.001142, 3.91565, 0.005775], [0.001142, 5.864653, 1.961733], [1.957406, 3.913871, 1.96204], [1.9571, 5.864653, 0.005775], [0.001142, 3.91679, 3.920062], [0.001142, 5.864653, 5.867925], [1.957277, 3.912028, 5.867925], [1.957277, 5.864653, 3.9153], [0.001142, 3.91679, 7.815789], [0.001142, 5.864653, 9.774117], [1.957406, 3.913871, 9.77381], [1.957277, 5.864653, 7.820551], [0.001142, 7.813656, 0.005775], [0.001142, 9.75879, 1.973788], [1.957406, 7.815435, 1.96204], [1.969154, 9.75879, 0.005775], [0.001142, 7.812517, 3.920062], [0.001142, 9.770845, 5.867925], [1.957277, 7.817279, 5.867925], [1.957406, 9.770538, 3.917143], [0.001142, 7.812517, 7.815789], [0.001142, 9.75879, 9.762062], [1.957406, 7.815435, 9.77381], [1.957406, 9.770538, 7.818707], [3.914288, 0.002503, 0.005775], [3.912509, 1.958768, 1.96204], [5.863292, 0.002503, 1.961733], [5.863292, 1.958461, 0.005775], [3.915428, 0.002503, 3.920062], [3.910666, 1.958638, 5.867925], [5.863292, 0.002503, 5.867925], [5.863292, 1.958638, 3.9153], [3.915428, 0.002503, 7.815789], [3.912509, 1.958768, 9.77381], [5.863292, 0.002503, 9.774117], [5.863292, 1.958638, 7.820551], [3.915428, 3.91679, 0.005775], [3.910666, 5.864653, 1.96191], [5.863292, 3.912028, 1.96191], [5.863292, 5.864653, 0.005775], [3.910186, 3.911547, 3.914819], [3.910582, 5.864653, 5.867925], [5.863292, 3.911943, 5.867925], [5.863292, 5.864653, 3.915215], [3.910186, 3.911547, 7.821031], [3.910666, 5.864653, 9.77394], [5.863292, 3.912028, 9.77394], [5.863292, 5.864653, 7.820635], [3.915428, 7.812517, 0.005775], [3.912509, 9.770538, 1.96204], [5.863292, 7.817279, 1.96191], [5.863292, 9.770845, 0.005775], [3.910186, 7.817759, 3.914819], [3.910666, 9.770668, 5.867925], [5.863292, 7.817363, 5.867925], [5.863292, 9.770668, 3.9153], [3.910186, 7.817759, 7.821031], [3.912509, 9.770538, 9.77381], [5.863292, 7.817279, 9.77394], [5.863292, 9.770668, 7.820551], [7.812295, 0.002503, 0.005775], [7.814074, 1.958768, 1.96204], [9.757429, 0.002503, 1.973788], [9.757429, 1.970516, 0.005775], [7.811155, 0.002503, 3.920062], [7.815917, 1.958638, 5.867925], [9.769483, 0.002503, 5.867925], [9.769177, 1.958768, 3.917143], [7.811155, 0.002503, 7.815789], [7.814074, 1.958768, 9.77381], [9.757429, 0.002503, 9.762062], [9.769177, 1.958768, 7.818707], [7.811155, 3.91679, 0.005775], [7.815917, 5.864653, 1.96191], [9.769177, 3.913871, 1.96204], [9.769483, 5.864653, 0.005775], [7.816397, 3.911547, 3.914819], [7.816001, 5.864653, 5.867925], [9.769306, 3.912028, 5.867925], [9.769306, 5.864653, 3.9153], [7.816397, 3.911547, 7.821031], [7.815917, 5.864653, 9.77394], [9.769177, 3.913871, 9.77381], [9.769306, 5.864653, 7.820551], [7.811155, 7.812517, 0.005775], [7.814074, 9.770538, 1.96204], [9.769177, 7.815435, 1.96204], [9.757429, 9.75879, 0.005775], [7.816397, 7.817759, 3.914819], [7.815917, 9.770668, 5.867925], [9.769306, 7.817279, 5.867925], [9.769177, 9.770538, 3.917143], [7.816397, 7.817759, 7.821031], [7.814074, 9.770538, 9.77381], [9.769177, 7.815435, 9.77381], [9.769177, 9.770538, 7.818707]]}, "relaxed_by_dft_angstrom": {"symbols": ["Au", "Pd", "Pd", "Pd", "Pd", "Pd", "Pd", "Pd", "Pd", "Pd", "Pd", "Pd", "Pd", "Pd", "Pd", "Pd", "Pd", "Pd", "Pd", "Pd", "Pd", "Pd", "Pd", "Pd", "Pd", "Pd", "Pd", "Pd", "Pd", "Pd", "Pd", "Pd", "Pd", "Pd", "Pd", "Pd", "Pd", "Pd", "Pd", "Pd", "Pd", "Pd", "Pd", "Pd", "Pd", "Pd", "Pd", "Pd", "Pd", "Pd", "Pd", "Pd", "Pd", "Pd", "Pd", "Pd", "Pd", "Pd", "Pd", "Pd", "Pd", "Pd", "Pd", "Pd", "Pd", "Pd", "Pd", "Pd", "Pd", "Pd", "Pd", "Pd", "Pd", "Pd", "Pd", "Pd", "Pd", "Pd", "Pd", "Pd", "Pd", "Pd", "Pd", "Pd", "Pd", "Pd", "Pd", "Pd", "Pd", "Pd", "Pd", "Pd", "Pd", "Pd", "Pd", "Pd", "Pd", "Pd", "Pd", "Pd", "Pd", "Pd", "Pd", "Pd", "Pd", "Pd", "Pd", "Pd"], "cell": [[11.7243, 0.0, 0.0], [0.0, 11.7243, 0.0], [0.0, 0.0, 11.7243]], "positions": [[0.001142, 0.002503, 0.005775], [0.001142, 1.970516, 1.973788], [1.969154, 0.002503, 1.973788], [1.969154, 1.970516, 0.005775], [0.001142, 0.002503, 3.918922], [0.001142, 1.958461, 5.867925], [1.9571, 0.002503, 5.867925], [1.957407, 1.958768, 3.917143], [0.001142, 0.002503, 7.816928], [0.001142, 1.970516, 9.762062], [1.969154, 0.002503, 9.762062], [1.957407, 1.958768, 7.818707], [0.001142, 3.91565, 0.005775], [0.001142, 5.864653, 1.961733], [1.957407, 3.913871, 1.96204], [1.9571, 5.864653, 0.005775], [0.001142, 3.91679, 3.920062], [0.001142, 5.864653, 5.867925], [1.957277, 3.912028, 5.867925], [1.957277, 5.864653, 3.9153], [0.001142, 3.91679, 7.815789], [0.001142, 5.864653, 9.774117], [1.957407, 3.913871, 9.77381], [1.957277, 5.864653, 7.820551], [0.001142, 7.813656, 0.005775], [0.001142, 9.75879, 1.973788], [1.957407, 7.815435, 1.96204], [1.969154, 9.75879, 0.005775], [0.001142, 7.812517, 3.920062], [0.001142, 9.770845, 5.867925], [1.957277, 7.817279, 5.867925], [1.957407, 9.770538, 3.917143], [0.001142, 7.812517, 7.815789], [0.001142, 9.75879, 9.762062], [1.957407, 7.815435, 9.77381], [1.957407, 9.770538, 7.818707], [3.914288, 0.002503, 0.005775], [3.91251, 1.958768, 1.96204], [5.863292, 0.002503, 1.961733], [5.863292, 1.958461, 0.005775], [3.915428, 0.002503, 3.920062], [3.910666, 1.958638, 5.867925], [5.863292, 0.002503, 5.867925], [5.863292, 1.958638, 3.9153], [3.915428, 0.002503, 7.815789], [3.91251, 1.958768, 9.77381], [5.863292, 0.002503, 9.774117], [5.863292, 1.958638, 7.820551], [3.915428, 3.91679, 0.005775], [3.910666, 5.864653, 1.96191], [5.863292, 3.912028, 1.96191], [5.863292, 5.864653, 0.005775], [3.910186, 3.911547, 3.914819], [3.910582, 5.864653, 5.867925], [5.863292, 3.911943, 5.867925], [5.863292, 5.864653, 3.915215], [3.910186, 3.911547, 7.821031], [3.910666, 5.864653, 9.77394], [5.863292, 3.912028, 9.77394], [5.863292, 5.864653, 7.820635], [3.915428, 7.812517, 0.005775], [3.91251, 9.770538, 1.96204], [5.863292, 7.817279, 1.96191], [5.863292, 9.770845, 0.005775], [3.910186, 7.817759, 3.914819], [3.910666, 9.770668, 5.867925], [5.863292, 7.817363, 5.867925], [5.863292, 9.770668, 3.9153], [3.910186, 7.817759, 7.821031], [3.91251, 9.770538, 9.77381], [5.863292, 7.817279, 9.77394], [5.863292, 9.770668, 7.820551], [7.812295, 0.002503, 0.005775], [7.814074, 1.958768, 1.96204], [9.757429, 0.002503, 1.973788], [9.757429, 1.970516, 0.005775], [7.811155, 0.002503, 3.920062], [7.815917, 1.958638, 5.867925], [9.769484, 0.002503, 5.867925], [9.769177, 1.958768, 3.917143], [7.811155, 0.002503, 7.815789], [7.814074, 1.958768, 9.77381], [9.757429, 0.002503, 9.762062], [9.769177, 1.958768, 7.818707], [7.811155, 3.91679, 0.005775], [7.815917, 5.864653, 1.96191], [9.769177, 3.913871, 1.96204], [9.769484, 5.864653, 0.005775], [7.816398, 3.911547, 3.914819], [7.816002, 5.864653, 5.867925], [9.769306, 3.912028, 5.867925], [9.769306, 5.864653, 3.9153], [7.816398, 3.911547, 7.821031], [7.815917, 5.864653, 9.77394], [9.769177, 3.913871, 9.77381], [9.769306, 5.864653, 7.820551], [7.811155, 7.812517, 0.005775], [7.814074, 9.770538, 1.96204], [9.769177, 7.815435, 1.96204], [9.757429, 9.75879, 0.005775], [7.816398, 7.817759, 3.914819], [7.815917, 9.770668, 5.867925], [9.769306, 7.817279, 5.867925], [9.769177, 9.770538, 3.917143], [7.816398, 7.817759, 7.821031], [7.814074, 9.770538, 9.77381], [9.769177, 7.815435, 9.77381], [9.769177, 9.770538, 7.818707]]}}, {"cell": "clean Σ5(210) tilt boundary", "k_mesh": [4, 4, 2], "energy_eV": -614736.0621304845, "stress_GPa": [[2.4553, -0.009, 0.0613], [-0.009, 2.2455, 0.0176], [0.0613, 0.0176, -0.5007]], "total_site_moment_bohr_magnetons": 0.0, "start_made_by": "relaxation in the learned potential PET-OMat", "start_angstrom": {"symbols": ["Pd", "Pd", "Pd", "Pd", "Pd", "Pd", "Pd", "Pd", "Pd", "Pd", "Pd", "Pd", "Pd", "Pd", "Pd", "Pd", "Pd", "Pd", "Pd", "Pd", "Pd", "Pd", "Pd", "Pd", "Pd", "Pd", "Pd", "Pd", "Pd", "Pd", "Pd", "Pd", "Pd", "Pd", "Pd", "Pd", "Pd", "Pd", "Pd", "Pd", "Pd", "Pd", "Pd", "Pd", "Pd", "Pd", "Pd", "Pd", "Pd", "Pd", "Pd", "Pd", "Pd", "Pd", "Pd", "Pd", "Pd", "Pd", "Pd", "Pd", "Pd", "Pd", "Pd", "Pd", "Pd", "Pd", "Pd", "Pd", "Pd", "Pd", "Pd", "Pd", "Pd", "Pd", "Pd", "Pd", "Pd", "Pd", "Pd", "Pd", "Pd", "Pd", "Pd", "Pd", "Pd", "Pd", "Pd", "Pd"], "cell": [[7.8162, 0.0, 0.0], [0.0, 8.738777, 0.0], [-1.921483, 1.092347, 19.982565]], "positions": [[0.003328, 1.117722, 15.437052], [1.962753, 2.862383, 16.657819], [0.008077, 4.580934, 17.268816], [0.009167, 1.916829, 18.228467], [1.964155, 3.718393, 19.146506], [5.872721, 1.090583, 19.993841], [1.932519, 1.739813, 0.858611], [3.887507, 3.541377, 1.77665], [3.888597, 0.877273, 2.736301], [1.933921, 2.595823, 3.347298], [1.939297, 8.709873, 4.568064], [1.952086, 2.765202, 14.203869], [3.906492, 4.481781, 13.620165], [-0.002989, 1.815455, 12.638717], [1.949822, 3.610019, 11.7161], [1.949211, 0.979267, 10.899016], [-0.005713, 2.729103, 10.002558], [1.947464, 4.47894, 9.1061], [1.946852, 1.848188, 8.289016], [3.899663, 3.642751, 7.3664], [-0.009818, 0.976425, 6.384951], [1.944588, 2.693004, 5.801248], [1.957378, 5.48711, 15.437052], [3.916803, 7.231772, 16.657819], [1.962127, 8.950322, 17.268816], [1.963217, 6.286218, 18.228467], [3.918205, 8.087782, 19.146506], [0.010571, 5.459971, 19.993841], [3.886569, 6.109202, 0.858611], [5.841557, 7.910766, 1.77665], [5.842647, 5.246661, 2.736301], [3.887971, 6.965212, 3.347298], [3.893347, 4.340485, 4.568064], [3.906136, 7.134591, 14.203869], [5.860542, 8.85117, 13.620165], [1.951061, 6.184844, 12.638717], [3.903872, 7.979407, 11.7161], [3.903261, 5.348656, 10.899016], [1.948337, 7.098492, 10.002558], [3.901514, 8.848328, 9.1061], [3.900902, 6.217576, 8.289016], [5.853713, 8.01214, 7.3664], [1.944232, 5.345814, 6.384951], [3.898638, 7.062393, 5.801248], [3.911428, 1.117722, 15.437052], [5.870853, 2.862383, 16.657819], [3.916177, 4.580934, 17.268816], [3.917267, 1.916829, 18.228467], [5.872255, 3.718393, 19.146506], [1.964621, 1.090583, 19.993841], [5.840619, 1.739813, 0.858611], [-0.020593, 3.541377, 1.77665], [-0.019503, 0.877273, 2.736301], [5.842021, 2.595823, 3.347298], [5.847397, 8.709873, 4.568064], [5.860186, 2.765202, 14.203869], [-0.001608, 4.481781, 13.620165], [3.905111, 1.815455, 12.638717], [5.857922, 3.610019, 11.7161], [5.857311, 0.979267, 10.899016], [3.902387, 2.729103, 10.002558], [5.855564, 4.47894, 9.1061], [5.854952, 1.848188, 8.289016], [-0.008437, 3.642751, 7.3664], [3.898282, 0.976425, 6.384951], [5.852688, 2.693004, 5.801248], [5.865478, 5.48711, 15.437052], [0.008703, 7.231772, 16.657819], [5.870227, 8.950322, 17.268816], [5.871317, 6.286218, 18.228467], [0.010105, 8.087782, 19.146506], [3.918671, 5.459971, 19.993841], [-0.021531, 6.109202, 0.858611], [1.933457, 7.910766, 1.77665], [1.934547, 5.246661, 2.736301], [-0.020129, 6.965212, 3.347298], [-0.014753, 4.340485, 4.568064], [-0.001964, 7.134591, 14.203869], [1.952442, 8.85117, 13.620165], [5.859161, 6.184844, 12.638717], [-0.004228, 7.979407, 11.7161], [-0.004839, 5.348656, 10.899016], [5.856437, 7.098492, 10.002558], [-0.006586, 8.848328, 9.1061], [-0.007198, 6.217576, 8.289016], [1.945613, 8.01214, 7.3664], [5.852332, 5.345814, 6.384951], [-0.009462, 7.062393, 5.801248]]}, "relaxed_by_dft_angstrom": {"symbols": ["Pd", "Pd", "Pd", "Pd", "Pd", "Pd", "Pd", "Pd", "Pd", "Pd", "Pd", "Pd", "Pd", "Pd", "Pd", "Pd", "Pd", "Pd", "Pd", "Pd", "Pd", "Pd", "Pd", "Pd", "Pd", "Pd", "Pd", "Pd", "Pd", "Pd", "Pd", "Pd", "Pd", "Pd", "Pd", "Pd", "Pd", "Pd", "Pd", "Pd", "Pd", "Pd", "Pd", "Pd", "Pd", "Pd", "Pd", "Pd", "Pd", "Pd", "Pd", "Pd", "Pd", "Pd", "Pd", "Pd", "Pd", "Pd", "Pd", "Pd", "Pd", "Pd", "Pd", "Pd", "Pd", "Pd", "Pd", "Pd", "Pd", "Pd", "Pd", "Pd", "Pd", "Pd", "Pd", "Pd", "Pd", "Pd", "Pd", "Pd", "Pd", "Pd", "Pd", "Pd", "Pd", "Pd", "Pd", "Pd"], "cell": [[7.8162, 0.0, 0.0], [0.0, 8.738777, 0.0], [-1.921483, 1.092347, 19.982565]], "positions": [[0.003328, 1.117722, 15.437052], [1.962753, 2.862383, 16.657819], [0.008077, 4.580934, 17.268816], [0.009167, 1.916829, 18.228467], [1.964155, 3.718393, 19.146506], [5.872721, 1.090583, 19.993841], [1.932519, 1.739813, 0.858611], [3.887507, 3.541377, 1.77665], [3.888597, 0.877273, 2.736301], [1.933921, 2.595823, 3.347298], [1.939297, 8.709873, 4.568064], [1.952086, 2.765202, 14.203869], [3.906492, 4.481781, 13.620165], [-0.002989, 1.815455, 12.638717], [1.949822, 3.610019, 11.7161], [1.949211, 0.979267, 10.899016], [-0.005713, 2.729103, 10.002558], [1.947464, 4.47894, 9.1061], [1.946852, 1.848188, 8.289016], [3.899663, 3.642751, 7.3664], [-0.009818, 0.976425, 6.384951], [1.944588, 2.693004, 5.801248], [1.957378, 5.48711, 15.437052], [3.916803, 7.231772, 16.657819], [1.962127, 8.950322, 17.268816], [1.963217, 6.286218, 18.228467], [3.918205, 8.087782, 19.146506], [0.010571, 5.459971, 19.993841], [3.886569, 6.109202, 0.858611], [5.841557, 7.910766, 1.77665], [5.842647, 5.246661, 2.736301], [3.887971, 6.965212, 3.347298], [3.893347, 4.340485, 4.568064], [3.906136, 7.134591, 14.203869], [5.860542, 8.85117, 13.620165], [1.951061, 6.184844, 12.638717], [3.903872, 7.979407, 11.7161], [3.903261, 5.348656, 10.899016], [1.948337, 7.098492, 10.002558], [3.901514, 8.848328, 9.1061], [3.900902, 6.217576, 8.289016], [5.853713, 8.01214, 7.3664], [1.944232, 5.345814, 6.384951], [3.898638, 7.062393, 5.801248], [3.911428, 1.117722, 15.437052], [5.870853, 2.862383, 16.657819], [3.916177, 4.580934, 17.268816], [3.917267, 1.916829, 18.228467], [5.872255, 3.718393, 19.146506], [1.964621, 1.090583, 19.993841], [5.840619, 1.739813, 0.858611], [-0.020593, 3.541377, 1.77665], [-0.019503, 0.877273, 2.736301], [5.842021, 2.595823, 3.347298], [5.847397, 8.709873, 4.568064], [5.860186, 2.765202, 14.203869], [-0.001608, 4.481781, 13.620165], [3.905111, 1.815455, 12.638717], [5.857922, 3.610019, 11.7161], [5.857311, 0.979267, 10.899016], [3.902387, 2.729103, 10.002558], [5.855564, 4.47894, 9.1061], [5.854952, 1.848188, 8.289016], [-0.008437, 3.642751, 7.3664], [3.898282, 0.976425, 6.384951], [5.852688, 2.693004, 5.801248], [5.865478, 5.48711, 15.437052], [0.008703, 7.231772, 16.657819], [5.870227, 8.950322, 17.268816], [5.871317, 6.286218, 18.228467], [0.010105, 8.087782, 19.146506], [3.918671, 5.459971, 19.993841], [-0.021531, 6.109202, 0.858611], [1.933457, 7.910766, 1.77665], [1.934547, 5.246661, 2.736301], [-0.020129, 6.965212, 3.347298], [-0.014753, 4.340485, 4.568064], [-0.001964, 7.134591, 14.203869], [1.952442, 8.85117, 13.620165], [5.859161, 6.184844, 12.638717], [-0.004228, 7.979407, 11.7161], [-0.004839, 5.348656, 10.899016], [5.856437, 7.098492, 10.002558], [-0.006586, 8.848328, 9.1061], [-0.007198, 6.217576, 8.289016], [1.945613, 8.01214, 7.3664], [5.852332, 5.345814, 6.384951], [-0.009462, 7.062393, 5.801248]]}}, {"cell": "Σ5(210) tilt boundary with one Au", "site": "in place of one Pd, 0.0 Å from site 4, 12 neighbours at 2.85–2.97 Å and the next at 3.84", "energy_from_the_grain_eV": -0.222, "k_mesh": [4, 4, 2], "energy_eV": -620914.2410638244, "stress_GPa": [[2.1593, -0.0078, 0.0576], [-0.0078, 1.9536, 0.0044], [0.0576, 0.0044, -0.6684]], "total_site_moment_bohr_magnetons": 0.0, "start_made_by": "relaxation in the learned potential PET-OMat", "start_angstrom": {"symbols": ["Pd", "Pd", "Pd", "Pd", "Pd", "Pd", "Pd", "Pd", "Pd", "Pd", "Pd", "Pd", "Pd", "Pd", "Pd", "Pd", "Pd", "Pd", "Pd", "Pd", "Pd", "Pd", "Pd", "Pd", "Pd", "Pd", "Pd", "Pd", "Pd", "Pd", "Pd", "Pd", "Pd", "Pd", "Pd", "Pd", "Pd", "Pd", "Pd", "Pd", "Pd", "Pd", "Pd", "Pd", "Pd", "Pd", "Pd", "Pd", "Pd", "Pd", "Pd", "Pd", "Pd", "Pd", "Pd", "Pd", "Pd", "Pd", "Pd", "Pd", "Pd", "Pd", "Pd", "Pd", "Pd", "Pd", "Au", "Pd", "Pd", "Pd", "Pd", "Pd", "Pd", "Pd", "Pd", "Pd", "Pd", "Pd", "Pd", "Pd", "Pd", "Pd", "Pd", "Pd", "Pd", "Pd", "Pd", "Pd"], "cell": [[7.8162, 0.0, 0.0], [0.0, 8.738777, 0.0], [-1.921483, 1.092347, 19.982565]], "positions": [[0.00501, 1.113745, 15.442113], [1.962623, 2.850789, 16.666732], [0.013668, 4.563419, 17.294292], [0.010364, 1.902287, 18.241821], [1.964367, 3.702702, 19.163206], [5.873373, 1.076618, 20.003335], [1.931761, 1.727198, 0.870993], [3.887487, 3.530541, 1.789477], [3.888329, 0.868098, 2.744447], [1.933653, 2.586202, 3.356703], [1.939116, 8.713175, 4.573406], [1.951287, 2.775797, 14.210355], [3.898114, 4.490473, 13.604056], [-0.003481, 1.828869, 12.638705], [1.949785, 3.62047, 11.714779], [1.949326, 0.993871, 10.895617], [-0.006127, 2.743263, 10.003818], [1.94746, 4.494127, 9.106392], [1.947266, 1.864257, 8.291374], [3.900202, 3.6603, 7.37015], [-0.009482, 0.994711, 6.384956], [1.944166, 2.711413, 5.807756], [1.957, 5.486431, 15.443331], [3.89989, 7.226185, 16.668575], [1.961407, 8.947567, 17.284007], [1.963033, 6.271787, 18.246632], [3.916951, 8.074803, 19.160572], [0.011019, 5.447886, 20.009219], [3.886899, 6.097376, 0.872538], [5.842253, 7.8999, 1.788012], [5.842633, 5.237171, 2.746467], [3.888861, 6.95682, 3.357324], [3.893655, 4.343301, 4.574711], [3.88597, 7.156439, 14.204325], [5.859637, 8.860045, 13.614822], [1.950516, 6.198046, 12.63195], [3.902574, 7.993885, 11.713728], [3.903574, 5.362789, 10.896179], [1.948438, 7.113422, 10.001197], [3.902272, 8.864044, 9.105228], [3.901715, 6.233394, 8.291702], [5.853756, 8.030061, 7.368887], [1.944299, 5.363866, 6.385889], [3.898343, 7.07944, 5.808112], [3.908646, 1.112888, 15.442593], [5.870123, 2.834943, 16.672807], [3.909622, 4.563748, 17.295295], [3.915561, 1.902107, 18.241728], [5.872626, 3.705083, 19.161476], [1.965128, 1.078015, 20.008048], [5.842294, 1.727272, 0.870667], [-0.020524, 3.531576, 1.788774], [-0.019143, 0.867509, 2.743568], [5.842431, 2.585476, 3.35639], [5.847513, 8.713579, 4.573752], [5.859234, 2.765893, 14.207928], [0.005743, 4.490694, 13.604072], [3.904822, 1.829221, 12.638423], [5.857982, 3.623319, 11.717128], [5.857348, 0.992895, 10.899254], [3.90339, 2.743614, 10.003807], [5.856018, 4.494534, 9.107575], [5.854902, 1.863993, 8.292008], [-0.008672, 3.660226, 7.37028], [3.898192, 0.994597, 6.384216], [5.852598, 2.710504, 5.807542], [5.864461, 5.466902, 15.440518], [0.024404, 7.225458, 16.668662], [5.870112, 8.932146, 17.280503], [5.870985, 6.280231, 18.241962], [0.01221, 8.075039, 19.160546], [3.919262, 5.447954, 20.009259], [-0.020853, 6.097849, 0.871052], [1.933084, 7.899665, 1.788542], [1.93492, 5.237974, 2.747185], [-0.02071, 6.955345, 3.357046], [-0.015205, 4.343084, 4.57464], [0.016378, 7.157292, 14.20439], [1.952152, 8.876285, 13.609071], [5.858705, 6.206835, 12.638595], [-0.002934, 7.993796, 11.713678], [-0.005171, 5.362745, 10.896451], [5.856729, 7.113823, 10.003271], [-0.006718, 8.864205, 9.105251], [-0.007624, 6.23362, 8.291381], [1.94592, 8.030139, 7.368931], [5.852845, 5.363681, 6.38565], [-0.009443, 7.080092, 5.807672]]}, "relaxed_by_dft_angstrom": {"symbols": ["Pd", "Pd", "Pd", "Pd", "Pd", "Pd", "Pd", "Pd", "Pd", "Pd", "Pd", "Pd", "Pd", "Pd", "Pd", "Pd", "Pd", "Pd", "Pd", "Pd", "Pd", "Pd", "Pd", "Pd", "Pd", "Pd", "Pd", "Pd", "Pd", "Pd", "Pd", "Pd", "Pd", "Pd", "Pd", "Pd", "Pd", "Pd", "Pd", "Pd", "Pd", "Pd", "Pd", "Pd", "Pd", "Pd", "Pd", "Pd", "Pd", "Pd", "Pd", "Pd", "Pd", "Pd", "Pd", "Pd", "Pd", "Pd", "Pd", "Pd", "Pd", "Pd", "Pd", "Pd", "Pd", "Pd", "Au", "Pd", "Pd", "Pd", "Pd", "Pd", "Pd", "Pd", "Pd", "Pd", "Pd", "Pd", "Pd", "Pd", "Pd", "Pd", "Pd", "Pd", "Pd", "Pd", "Pd", "Pd"], "cell": [[7.8162, 0.0, 0.0], [0.0, 8.738777, 0.0], [-1.921483, 1.092347, 19.982565]], "positions": [[0.005092, 1.118762, 15.444144], [1.962458, 2.850108, 16.667063], [0.015963, 4.563352, 17.298388], [0.008867, 1.900952, 18.242327], [1.964019, 3.701261, 19.163919], [5.872619, 1.075517, 20.004905], [1.931638, 1.726333, 0.871354], [3.887651, 3.52969, 1.790686], [3.889277, 0.865366, 2.751351], [1.933448, 2.58209, 3.356607], [1.94038, 8.711481, 4.571516], [1.950861, 2.775839, 14.205713], [3.895901, 4.489803, 13.606265], [-0.00464, 1.822693, 12.638012], [1.949417, 3.612778, 11.709177], [1.948848, 0.984579, 10.89889], [-0.006613, 2.743021, 10.003705], [1.947665, 4.503192, 9.10211], [1.947308, 1.872565, 8.294606], [3.900744, 3.667565, 7.372055], [-0.008652, 0.997685, 6.373459], [1.945731, 2.715529, 5.812543], [1.95628, 5.480075, 15.44343], [3.899966, 7.224608, 16.668442], [1.961517, 8.94595, 17.2786], [1.962908, 6.272241, 18.246528], [3.917485, 8.074143, 19.157992], [0.010594, 5.447547, 20.011072], [3.88649, 6.0962, 0.871316], [5.842062, 7.898494, 1.787379], [5.843009, 5.235192, 2.754034], [3.88797, 6.953385, 3.355798], [3.89427, 4.341802, 4.573657], [3.885622, 7.154802, 14.199769], [5.859611, 8.860314, 13.630168], [1.950365, 6.19321, 12.630504], [3.903133, 7.987125, 11.711599], [3.903427, 5.354888, 10.896857], [1.948287, 7.113718, 10.002284], [3.902299, 8.873161, 9.102844], [3.901626, 6.242676, 8.293517], [5.85454, 8.036712, 7.372191], [1.945039, 5.367979, 6.374274], [3.899905, 7.084275, 5.811817], [3.907567, 1.119139, 15.444213], [5.870745, 2.840087, 16.67227], [3.907321, 4.563149, 17.298574], [3.916958, 1.900869, 18.242334], [5.872011, 3.704682, 19.162506], [1.964516, 1.076339, 20.008571], [5.841443, 1.726264, 0.871376], [-0.020328, 3.530801, 1.790015], [-0.01933, 0.865018, 2.750632], [5.8427, 2.582607, 3.356584], [5.848195, 8.711128, 4.571956], [5.859138, 2.77014, 14.203304], [0.007274, 4.489627, 13.605324], [3.905355, 1.822831, 12.638145], [5.857413, 3.616713, 11.712179], [5.857021, 0.984256, 10.902687], [3.90318, 2.743035, 10.003744], [5.855736, 4.503762, 9.102687], [5.855325, 1.872052, 8.294896], [-0.008334, 3.667424, 7.371917], [3.89876, 0.997751, 6.37386], [5.85359, 2.714491, 5.812481], [5.864687, 5.471283, 15.441217], [0.024466, 7.224318, 16.668464], [5.869716, 8.933344, 17.272817], [5.870939, 6.277672, 18.238426], [0.010482, 8.074208, 19.157961], [3.918511, 5.447604, 20.011209], [-0.021422, 6.096237, 0.869013], [1.933371, 7.898681, 1.787366], [1.935154, 5.234973, 2.753859], [-0.019775, 6.95256, 3.354417], [-0.013718, 4.341715, 4.573982], [0.016696, 7.154983, 14.199675], [1.951671, 8.874034, 13.622608], [5.858405, 6.200075, 12.640492], [-0.004552, 7.987047, 11.711588], [-0.005611, 5.354942, 10.896655], [5.856356, 7.113142, 10.005113], [-0.006982, 8.873178, 9.102895], [-0.00707, 6.242621, 8.293203], [1.945989, 8.037469, 7.371241], [5.853103, 5.367608, 6.373361], [-0.008759, 7.084314, 5.810791]]}}, {"cell": "Σ5(210) tilt boundary with one Au", "site": "in place of one Pd, 0.1 Å from site 3, 11 neighbours at 2.70–2.94 Å and the next at 3.58", "energy_from_the_grain_eV": -0.099, "k_mesh": [4, 4, 2], "energy_eV": -620914.118641269, "stress_GPa": [[2.1238, -0.0078, 0.0571], [-0.0078, 1.8787, -0.0416], [0.0571, -0.0416, -0.6164]], "total_site_moment_bohr_magnetons": 0.0, "start_made_by": "relaxation in the learned potential PET-OMat", "start_angstrom": {"symbols": ["Pd", "Pd", "Pd", "Pd", "Pd", "Pd", "Pd", "Pd", "Pd", "Pd", "Pd", "Pd", "Au", "Pd", "Pd", "Pd", "Pd", "Pd", "Pd", "Pd", "Pd", "Pd", "Pd", "Pd", "Pd", "Pd", "Pd", "Pd", "Pd", "Pd", "Pd", "Pd", "Pd", "Pd", "Pd", "Pd", "Pd", "Pd", "Pd", "Pd", "Pd", "Pd", "Pd", "Pd", "Pd", "Pd", "Pd", "Pd", "Pd", "Pd", "Pd", "Pd", "Pd", "Pd", "Pd", "Pd", "Pd", "Pd", "Pd", "Pd", "Pd", "Pd", "Pd", "Pd", "Pd", "Pd", "Pd", "Pd", "Pd", "Pd", "Pd", "Pd", "Pd", "Pd", "Pd", "Pd", "Pd", "Pd", "Pd", "Pd", "Pd", "Pd", "Pd", "Pd", "Pd", "Pd", "Pd", "Pd"], "cell": [[7.8162, 0.0, 0.0], [0.0, 8.738777, 0.0], [-1.921483, 1.092347, 19.982565]], "positions": [[0.002089, 1.098156, 15.45166], [1.964864, 2.918668, 16.66289], [0.008081, 4.632237, 17.291233], [0.009444, 1.969049, 18.231463], [1.965498, 3.770222, 19.154608], [5.873815, 1.143252, 19.999481], [1.933217, 1.790407, 0.862121], [3.888492, 3.593331, 1.78219], [3.888927, 0.927229, 2.743745], [1.934845, 2.64377, 3.348005], [1.939262, 8.719275, 4.572546], [1.907371, 2.691167, 14.215333], [3.906382, 4.437602, 13.713897], [-0.003581, 1.766833, 12.616198], [1.946396, 3.569089, 11.7238], [1.951216, 0.938696, 10.890975], [-0.005742, 2.68917, 9.995978], [1.949036, 4.43764, 9.111715], [1.947721, 1.811519, 8.286357], [3.899329, 3.606246, 7.368041], [-0.010031, 0.942956, 6.388854], [1.944014, 2.660864, 5.801647], [1.932385, 5.519509, 15.461755], [3.916615, 7.280761, 16.663613], [1.96487, 9.003399, 17.281898], [1.963575, 6.340198, 18.239864], [3.918906, 8.140707, 19.153676], [0.011519, 5.513059, 20.005292], [3.887539, 6.161908, 0.865917], [5.842385, 7.962266, 1.782218], [5.843007, 5.297296, 2.747284], [3.88858, 7.01504, 3.351759], [3.893192, 4.349693, 4.573903], [3.904301, 7.134106, 14.21035], [5.866, 8.808092, 13.610665], [1.948102, 6.153519, 12.638897], [3.90373, 7.941664, 11.709552], [3.903291, 5.303794, 10.90621], [1.949572, 7.055847, 10.000997], [3.901408, 8.80872, 9.102294], [3.900748, 6.179103, 8.291002], [5.853643, 7.976134, 7.366024], [1.943777, 5.311245, 6.395303], [3.898335, 7.02604, 5.805224], [3.910469, 1.128782, 15.443471], [5.869227, 2.918523, 16.663367], [3.916181, 4.63551, 17.281933], [3.91743, 1.971138, 18.233591], [5.872421, 3.77041, 19.154518], [1.965492, 1.143283, 19.999782], [5.841732, 1.790206, 0.863196], [-0.020394, 3.593161, 1.782423], [-0.018877, 0.927266, 2.744206], [5.842397, 2.643554, 3.348778], [5.847327, 8.718444, 4.572626], [5.90319, 2.690341, 14.215572], [-0.002612, 4.447457, 13.63737], [3.904593, 1.771869, 12.647874], [5.861074, 3.569223, 11.72405], [5.854884, 0.938864, 10.891484], [3.902265, 2.687004, 10.005024], [5.853745, 4.437764, 9.111784], [5.853583, 1.811557, 8.286797], [-0.008914, 3.606946, 7.367064], [3.897495, 0.94223, 6.388261], [5.851723, 2.659904, 5.802163], [5.888439, 5.520194, 15.462121], [0.008702, 7.282098, 16.665165], [5.867045, 9.003021, 17.282088], [5.871112, 6.340493, 18.24003], [0.01086, 8.140631, 19.153698], [3.919648, 5.513046, 20.003758], [-0.020692, 6.161785, 0.866015], [1.933797, 7.962512, 1.781888], [1.935238, 5.297441, 2.74756], [-0.019462, 7.014278, 3.352142], [-0.014921, 4.349542, 4.573733], [-0.002493, 7.103669, 14.206518], [1.944912, 8.808755, 13.609132], [5.861302, 6.154326, 12.639227], [-0.004411, 7.936809, 11.706559], [-0.005095, 5.305092, 10.90341], [5.855187, 7.056097, 10.001064], [-0.006703, 8.809158, 9.102499], [-0.007426, 6.177599, 8.293906], [1.945034, 7.975815, 7.365833], [5.852073, 5.310714, 6.395074], [-0.010312, 7.026829, 5.806283]]}, "relaxed_by_dft_angstrom": {"symbols": ["Pd", "Pd", "Pd", "Pd", "Pd", "Pd", "Pd", "Pd", "Pd", "Pd", "Pd", "Pd", "Au", "Pd", "Pd", "Pd", "Pd", "Pd", "Pd", "Pd", "Pd", "Pd", "Pd", "Pd", "Pd", "Pd", "Pd", "Pd", "Pd", "Pd", "Pd", "Pd", "Pd", "Pd", "Pd", "Pd", "Pd", "Pd", "Pd", "Pd", "Pd", "Pd", "Pd", "Pd", "Pd", "Pd", "Pd", "Pd", "Pd", "Pd", "Pd", "Pd", "Pd", "Pd", "Pd", "Pd", "Pd", "Pd", "Pd", "Pd", "Pd", "Pd", "Pd", "Pd", "Pd", "Pd", "Pd", "Pd", "Pd", "Pd", "Pd", "Pd", "Pd", "Pd", "Pd", "Pd", "Pd", "Pd", "Pd", "Pd", "Pd", "Pd", "Pd", "Pd", "Pd", "Pd", "Pd", "Pd"], "cell": [[7.8162, 0.0, 0.0], [0.0, 8.738777, 0.0], [-1.921483, 1.092347, 19.982565]], "positions": [[0.002011, 1.101362, 15.45177], [1.966223, 2.920876, 16.662857], [0.007787, 4.63232, 17.287312], [0.009366, 1.968605, 18.230383], [1.963175, 3.770089, 19.1548], [5.873016, 1.144084, 20.000424], [1.932639, 1.790491, 0.863284], [3.887974, 3.594785, 1.782701], [3.889167, 0.927476, 2.751585], [1.934346, 2.643157, 3.347984], [1.939425, 8.716744, 4.572393], [1.910003, 2.688953, 14.210353], [3.905928, 4.435139, 13.713141], [-0.00374, 1.762869, 12.614195], [1.945615, 3.561748, 11.717006], [1.951573, 0.929466, 10.8933], [-0.005997, 2.688791, 9.995425], [1.948933, 4.445557, 9.105238], [1.947644, 1.817911, 8.288708], [3.900163, 3.611362, 7.368213], [-0.009129, 0.944798, 6.377548], [1.94571, 2.661918, 5.8067], [1.935731, 5.520462, 15.465588], [3.916874, 7.282092, 16.669401], [1.964694, 9.003999, 17.278188], [1.961838, 6.340402, 18.242077], [3.918164, 8.140977, 19.154712], [0.010692, 5.513916, 20.006734], [3.886715, 6.162924, 0.867103], [5.842348, 7.964473, 1.78188], [5.84298, 5.297847, 2.754998], [3.888514, 7.015053, 3.350519], [3.894322, 4.348114, 4.572738], [3.904867, 7.129332, 14.210488], [5.867226, 8.805636, 13.618147], [1.947177, 6.147637, 12.637611], [3.903013, 7.932948, 11.709398], [3.902754, 5.294162, 10.905677], [1.950277, 7.054801, 10.002327], [3.901519, 8.816411, 9.099206], [3.901154, 6.184674, 8.292137], [5.853966, 7.981771, 7.367851], [1.945318, 5.313779, 6.382399], [3.899691, 7.029021, 5.808818], [3.910179, 1.123344, 15.443773], [5.867726, 2.92069, 16.663298], [3.915977, 4.637378, 17.287044], [3.917067, 1.971222, 18.232323], [5.873396, 3.770165, 19.154794], [1.964616, 1.144034, 20.000694], [5.840967, 1.791366, 0.863101], [-0.020252, 3.595002, 1.782804], [-0.019077, 0.927544, 2.751438], [5.842342, 2.643649, 3.348069], [5.848945, 8.717152, 4.572118], [5.900434, 2.688185, 14.210629], [-0.002859, 4.444947, 13.639067], [3.904248, 1.767981, 12.642178], [5.860748, 3.561603, 11.717224], [5.853829, 0.929448, 10.893291], [3.902177, 2.686872, 10.003545], [5.854067, 4.445461, 9.105288], [5.854547, 1.817792, 8.288693], [-0.007909, 3.613432, 7.366789], [3.898972, 0.944628, 6.376186], [5.853722, 2.66206, 5.806823], [5.884768, 5.519572, 15.465911], [0.008228, 7.28697, 16.667229], [5.866591, 9.004219, 17.278374], [5.8725, 6.340448, 18.242507], [0.010132, 8.141738, 19.154567], [3.918857, 5.513314, 20.006113], [-0.021216, 6.163097, 0.867372], [1.93355, 7.963808, 1.782201], [1.935237, 5.297392, 2.755957], [-0.019872, 7.014322, 3.351933], [-0.014072, 4.349256, 4.572993], [-0.003046, 7.095961, 14.205632], [1.943317, 8.805884, 13.618488], [5.861166, 6.147799, 12.63778], [-0.004969, 7.929498, 11.705145], [-0.005491, 5.296028, 10.903633], [5.853845, 7.054825, 10.002372], [-0.006629, 8.815905, 9.09989], [-0.006997, 6.184933, 8.296648], [1.946435, 7.981811, 7.367991], [5.852768, 5.313988, 6.382679], [-0.008238, 7.029161, 5.811574]]}}, {"cell": "Σ5(210) tilt boundary with one Au", "site": "in place of one Pd, 0.0 Å from site 6, 12 neighbours at 2.72–2.90 Å and the next at 3.74", "energy_from_the_grain_eV": -0.027, "k_mesh": [4, 4, 2], "energy_eV": -620914.0462138042, "stress_GPa": [[2.0881, -0.0078, 0.0559], [-0.0078, 1.9077, -0.0508], [0.0559, -0.0508, -0.6865]], "total_site_moment_bohr_magnetons": 0.0, "start_made_by": "relaxation in the learned potential PET-OMat", "start_angstrom": {"symbols": ["Pd", "Pd", "Pd", "Au", "Pd", "Pd", "Pd", "Pd", "Pd", "Pd", "Pd", "Pd", "Pd", "Pd", "Pd", "Pd", "Pd", "Pd", "Pd", "Pd", "Pd", "Pd", "Pd", "Pd", "Pd", "Pd", "Pd", "Pd", "Pd", "Pd", "Pd", "Pd", "Pd", "Pd", "Pd", "Pd", "Pd", "Pd", "Pd", "Pd", "Pd", "Pd", "Pd", "Pd", "Pd", "Pd", "Pd", "Pd", "Pd", "Pd", "Pd", "Pd", "Pd", "Pd", "Pd", "Pd", "Pd", "Pd", "Pd", "Pd", "Pd", "Pd", "Pd", "Pd", "Pd", "Pd", "Pd", "Pd", "Pd", "Pd", "Pd", "Pd", "Pd", "Pd", "Pd", "Pd", "Pd", "Pd", "Pd", "Pd", "Pd", "Pd", "Pd", "Pd", "Pd", "Pd", "Pd", "Pd"], "cell": [[7.8162, 0.0, 0.0], [0.0, 8.738777, 0.0], [-1.921483, 1.092347, 19.982565]], "positions": [[0.00034, 1.122657, 15.421443], [2.004719, 2.888129, 16.646596], [0.007651, 4.593971, 17.25386], [0.009027, 1.914587, 18.21109], [1.973702, 3.720284, 19.159922], [5.862249, 1.074966, 20.015932], [1.932932, 1.730258, 0.878822], [3.887206, 3.529565, 1.791451], [3.887679, 0.866469, 2.751557], [1.934311, 2.586071, 3.365024], [1.940032, 8.710322, 4.579214], [1.946253, 2.765437, 14.195392], [3.905119, 4.484529, 13.625183], [-0.003303, 1.820891, 12.630981], [1.949718, 3.61764, 11.714594], [1.949461, 0.985645, 10.899677], [-0.00523, 2.738106, 10.002956], [1.947971, 4.488502, 9.108867], [1.947602, 1.858037, 8.29432], [3.900762, 3.656045, 7.371882], [-0.009017, 0.989628, 6.390564], [1.94372, 2.706838, 5.813672], [1.959231, 5.501213, 15.44], [3.916258, 7.220676, 16.658977], [1.985632, 8.950119, 17.25127], [1.957096, 6.290536, 18.238694], [3.918513, 8.078758, 19.155739], [0.011111, 5.447485, 20.00538], [3.887278, 6.096744, 0.874084], [5.841509, 7.896176, 1.798641], [5.842811, 5.234343, 2.751513], [3.886903, 6.952926, 3.361043], [3.893072, 4.339636, 4.578124], [3.905356, 7.141546, 14.204014], [5.859996, 8.853726, 13.615304], [1.950369, 6.18815, 12.642465], [3.903913, 7.984133, 11.717523], [3.90308, 5.355666, 10.902837], [1.948345, 7.105121, 10.007787], [3.901882, 8.857203, 9.110381], [3.901355, 6.227502, 8.296251], [5.853754, 8.024174, 7.374171], [1.944264, 5.359875, 6.389271], [3.898655, 7.075192, 5.812191], [3.91191, 1.12724, 15.425699], [5.828736, 2.88552, 16.646382], [3.916894, 4.602296, 17.29677], [3.916967, 1.912427, 18.241827], [5.864003, 3.71999, 19.159268], [1.976193, 1.075278, 20.01604], [5.841508, 1.730158, 0.874984], [-0.019587, 3.52938, 1.791479], [-0.018287, 0.866575, 2.75191], [5.841851, 2.583759, 3.360018], [5.84731, 8.71029, 4.579732], [5.863472, 2.76656, 14.194388], [-0.001973, 4.4875, 13.62797], [3.904167, 1.821489, 12.634664], [5.857876, 3.617644, 11.714199], [5.85689, 0.986195, 10.899651], [3.902418, 2.738007, 10.003834], [5.855895, 4.48911, 9.108913], [5.854892, 1.85824, 8.294597], [-0.009279, 3.65573, 7.372708], [3.897825, 0.989619, 6.389939], [5.852676, 2.704613, 5.810634], [5.861573, 5.498643, 15.439334], [0.009234, 7.248899, 16.660688], [5.846706, 8.948016, 17.253522], [5.877289, 6.29086, 18.239078], [0.011004, 8.071421, 19.161451], [3.919598, 5.45995, 20.013502], [-0.020844, 6.097052, 0.874341], [1.933553, 7.898195, 1.792416], [1.934724, 5.23506, 2.7467], [-0.019311, 6.952813, 3.360885], [-0.014313, 4.33959, 4.577946], [-0.004498, 7.138075, 14.206464], [1.950667, 8.852832, 13.616153], [5.858232, 6.187651, 12.641819], [-0.004413, 7.983418, 11.718381], [-0.004722, 5.35469, 10.903865], [5.857293, 7.105467, 10.007817], [-0.006683, 8.857346, 9.110399], [-0.007209, 6.227507, 8.29635], [1.945717, 8.023606, 7.374599], [5.852979, 5.358671, 6.387552], [-0.009902, 7.07598, 5.811943]]}, "relaxed_by_dft_angstrom": {"symbols": ["Pd", "Pd", "Pd", "Au", "Pd", "Pd", "Pd", "Pd", "Pd", "Pd", "Pd", "Pd", "Pd", "Pd", "Pd", "Pd", "Pd", "Pd", "Pd", "Pd", "Pd", "Pd", "Pd", "Pd", "Pd", "Pd", "Pd", "Pd", "Pd", "Pd", "Pd", "Pd", "Pd", "Pd", "Pd", "Pd", "Pd", "Pd", "Pd", "Pd", "Pd", "Pd", "Pd", "Pd", "Pd", "Pd", "Pd", "Pd", "Pd", "Pd", "Pd", "Pd", "Pd", "Pd", "Pd", "Pd", "Pd", "Pd", "Pd", "Pd", "Pd", "Pd", "Pd", "Pd", "Pd", "Pd", "Pd", "Pd", "Pd", "Pd", "Pd", "Pd", "Pd", "Pd", "Pd", "Pd", "Pd", "Pd", "Pd", "Pd", "Pd", "Pd", "Pd", "Pd", "Pd", "Pd", "Pd", "Pd"], "cell": [[7.8162, 0.0, 0.0], [0.0, 8.738777, 0.0], [-1.921483, 1.092347, 19.982565]], "positions": [[0.002044, 1.126045, 15.420014], [2.002764, 2.892703, 16.645505], [0.007581, 4.596426, 17.253311], [0.009179, 1.916857, 18.210523], [1.973613, 3.720406, 19.158729], [5.86142, 1.074455, 20.017389], [1.932758, 1.730508, 0.87655], [3.886738, 3.529104, 1.791865], [3.889224, 0.862915, 2.757224], [1.934257, 2.57936, 3.363697], [1.940313, 8.706482, 4.578522], [1.949446, 2.761936, 14.189648], [3.905327, 4.480382, 13.634004], [-0.003995, 1.811712, 12.631117], [1.948917, 3.609253, 11.710134], [1.9494, 0.97638, 10.902773], [-0.005902, 2.738063, 10.004053], [1.947396, 4.498637, 9.105289], [1.946983, 1.866851, 8.298181], [3.900505, 3.664245, 7.374053], [-0.008645, 0.994466, 6.379663], [1.945756, 2.711305, 5.818193], [1.958491, 5.501422, 15.440678], [3.916697, 7.229766, 16.65995], [1.982552, 8.952433, 17.249122], [1.958791, 6.291787, 18.238383], [3.918219, 8.080921, 19.154456], [0.010675, 5.44795, 20.004311], [3.886847, 6.096304, 0.873608], [5.842015, 7.895056, 1.799336], [5.843231, 5.230918, 2.757366], [3.886304, 6.946171, 3.359788], [3.894535, 4.337174, 4.577154], [3.904766, 7.136616, 14.200006], [5.859573, 8.848055, 13.626044], [1.949683, 6.17894, 12.641863], [3.903176, 7.97414, 11.714515], [3.902796, 5.346099, 10.90493], [1.947629, 7.105493, 10.008086], [3.901475, 8.866719, 9.10835], [3.901007, 6.236788, 8.298739], [5.854193, 8.032246, 7.37666], [1.944709, 5.364757, 6.376737], [3.900554, 7.081254, 5.815777], [3.910219, 1.125743, 15.427985], [5.830834, 2.892764, 16.645398], [3.916009, 4.605497, 17.293362], [3.917212, 1.915084, 18.240303], [5.862893, 3.720479, 19.158677], [1.976219, 1.074485, 20.01765], [5.840885, 1.730839, 0.874841], [-0.019061, 3.529166, 1.791823], [-0.018845, 0.862917, 2.757176], [5.842366, 2.579491, 3.360064], [5.848484, 8.708203, 4.57892], [5.86009, 2.761793, 14.189353], [-0.002724, 4.481837, 13.639237], [3.904177, 1.811345, 12.633114], [5.857269, 3.609267, 11.710087], [5.856096, 0.976509, 10.902468], [3.902081, 2.738337, 10.00341], [5.855735, 4.498637, 9.10552], [5.855355, 1.866918, 8.297847], [-0.008248, 3.663966, 7.374175], [3.898654, 0.994206, 6.379432], [5.853441, 2.710854, 5.815975], [5.86219, 5.501426, 15.440739], [0.008561, 7.250264, 16.661301], [5.849062, 8.952801, 17.248665], [5.875587, 6.292052, 18.238424], [0.010237, 8.071809, 19.160676], [3.918839, 5.459158, 20.012385], [-0.021381, 6.096343, 0.873625], [1.933797, 7.897905, 1.793102], [1.935099, 5.230136, 2.753946], [-0.017915, 6.946139, 3.359835], [-0.013943, 4.33683, 4.577034], [-0.00313, 7.13581, 14.202788], [1.951222, 8.848255, 13.626214], [5.858714, 6.178907, 12.641875], [-0.004953, 7.974572, 11.715785], [-0.00539, 5.345898, 10.90584], [5.856659, 7.105551, 10.008054], [-0.006438, 8.866844, 9.108809], [-0.006729, 6.236797, 8.298436], [1.946196, 8.031777, 7.376187], [5.853362, 5.363987, 6.37693], [-0.009465, 7.081742, 5.815703]]}}, {"cell": "clean Σ9(221) tilt boundary", "k_mesh": [4, 4, 2], "energy_eV": -670623.1949823946, "stress_GPa": [[1.4037, -0.0, 0.0], [-0.0, 0.1951, 0.0384], [0.0, 0.0384, -0.5038]], "total_site_moment_bohr_magnetons": 0.0, "start_made_by": "relaxation in the learned potential PET-OMat", "start_angstrom": {"symbols": ["Pd", "Pd", "Pd", "Pd", "Pd", "Pd", "Pd", "Pd", "Pd", "Pd", "Pd", "Pd", "Pd", "Pd", "Pd", "Pd", "Pd", "Pd", "Pd", "Pd", "Pd", "Pd", "Pd", "Pd", "Pd", "Pd", "Pd", "Pd", "Pd", "Pd", "Pd", "Pd", "Pd", "Pd", "Pd", "Pd", "Pd", "Pd", "Pd", "Pd", "Pd", "Pd", "Pd", "Pd", "Pd", "Pd", "Pd", "Pd", "Pd", "Pd", "Pd", "Pd", "Pd", "Pd", "Pd", "Pd", "Pd", "Pd", "Pd", "Pd", "Pd", "Pd", "Pd", "Pd", "Pd", "Pd", "Pd", "Pd", "Pd", "Pd", "Pd", "Pd", "Pd", "Pd", "Pd", "Pd", "Pd", "Pd", "Pd", "Pd", "Pd", "Pd", "Pd", "Pd", "Pd", "Pd", "Pd", "Pd", "Pd", "Pd", "Pd", "Pd", "Pd", "Pd", "Pd", "Pd"], "cell": [[8.290332, -0.0, -0.0], [0.0, 8.290332, -0.0], [-0.0, -0.829033, 21.45435]], "positions": [[0.69527, 4.89909, 16.166344], [2.076992, 0.810396, 17.327598], [0.69527, 3.049759, 17.936848], [2.076992, 5.432188, 18.452861], [0.69527, -0.615009, 19.150473], [2.076992, 1.679706, 19.903802], [0.69527, 4.024888, 20.475578], [2.076992, 6.334565, 21.094363], [0.69527, 1.134048, 0.386601], [2.076992, 3.443725, 1.005386], [0.69527, 5.788907, 1.577162], [2.076992, 8.083622, 2.330491], [0.69527, 2.036425, 3.028103], [2.076992, 4.418855, 3.544117], [0.69527, 6.658217, 4.153366], [2.076992, 2.569524, 5.31462], [2.076992, 7.167087, 15.620691], [0.69527, 1.235042, 15.027738], [2.076992, 3.478372, 14.340976], [0.69527, 5.801239, 13.632337], [2.076992, -0.168265, 13.031997], [0.69527, 2.124905, 12.386437], [2.076992, 4.421318, 11.703993], [0.69527, 6.730437, 11.05559], [2.076992, 0.738176, 10.425375], [0.69527, 3.047296, 9.776971], [2.076992, 5.343708, 9.094527], [0.69527, 7.636878, 8.448967], [2.076992, 1.667375, 7.848627], [0.69527, 3.990242, 7.139988], [2.076992, 6.233572, 6.453226], [0.69527, 0.301526, 5.860273], [3.458714, 4.89909, 16.166344], [4.840436, 0.810396, 17.327598], [3.458714, 3.049759, 17.936848], [4.840436, 5.432188, 18.452861], [3.458714, -0.615009, 19.150473], [4.840436, 1.679706, 19.903802], [3.458714, 4.024888, 20.475578], [4.840436, 6.334565, 21.094363], [3.458714, 1.134048, 0.386601], [4.840436, 3.443725, 1.005386], [3.458714, 5.788907, 1.577162], [4.840436, 8.083622, 2.330491], [3.458714, 2.036425, 3.028103], [4.840436, 4.418855, 3.544117], [3.458714, 6.658217, 4.153366], [4.840436, 2.569524, 5.31462], [4.840436, 7.167087, 15.620691], [3.458714, 1.235042, 15.027738], [4.840436, 3.478372, 14.340976], [3.458714, 5.801239, 13.632337], [4.840436, -0.168265, 13.031997], [3.458714, 2.124905, 12.386437], [4.840436, 4.421318, 11.703993], [3.458714, 6.730437, 11.05559], [4.840436, 0.738176, 10.425375], [3.458714, 3.047296, 9.776971], [4.840436, 5.343708, 9.094527], [3.458714, 7.636878, 8.448967], [4.840436, 1.667375, 7.848627], [3.458714, 3.990242, 7.139988], [4.840436, 6.233572, 6.453226], [3.458714, 0.301526, 5.860273], [6.222158, 4.89909, 16.166344], [7.60388, 0.810396, 17.327598], [6.222158, 3.049759, 17.936848], [7.60388, 5.432188, 18.452861], [6.222158, -0.615009, 19.150473], [7.60388, 1.679706, 19.903802], [6.222158, 4.024888, 20.475578], [7.60388, 6.334565, 21.094363], [6.222158, 1.134048, 0.386601], [7.60388, 3.443725, 1.005386], [6.222158, 5.788907, 1.577162], [7.60388, 8.083622, 2.330491], [6.222158, 2.036425, 3.028103], [7.60388, 4.418855, 3.544117], [6.222158, 6.658217, 4.153366], [7.60388, 2.569524, 5.31462], [7.60388, 7.167087, 15.620691], [6.222158, 1.235042, 15.027738], [7.60388, 3.478372, 14.340976], [6.222158, 5.801239, 13.632337], [7.60388, -0.168265, 13.031997], [6.222158, 2.124905, 12.386437], [7.60388, 4.421318, 11.703993], [6.222158, 6.730437, 11.05559], [7.60388, 0.738176, 10.425375], [6.222158, 3.047296, 9.776971], [7.60388, 5.343708, 9.094527], [6.222158, 7.636878, 8.448967], [7.60388, 1.667375, 7.848627], [6.222158, 3.990242, 7.139988], [7.60388, 6.233572, 6.453226], [6.222158, 0.301526, 5.860273]]}, "relaxed_by_dft_angstrom": {"symbols": ["Pd", "Pd", "Pd", "Pd", "Pd", "Pd", "Pd", "Pd", "Pd", "Pd", "Pd", "Pd", "Pd", "Pd", "Pd", "Pd", "Pd", "Pd", "Pd", "Pd", "Pd", "Pd", "Pd", "Pd", "Pd", "Pd", "Pd", "Pd", "Pd", "Pd", "Pd", "Pd", "Pd", "Pd", "Pd", "Pd", "Pd", "Pd", "Pd", "Pd", "Pd", "Pd", "Pd", "Pd", "Pd", "Pd", "Pd", "Pd", "Pd", "Pd", "Pd", "Pd", "Pd", "Pd", "Pd", "Pd", "Pd", "Pd", "Pd", "Pd", "Pd", "Pd", "Pd", "Pd", "Pd", "Pd", "Pd", "Pd", "Pd", "Pd", "Pd", "Pd", "Pd", "Pd", "Pd", "Pd", "Pd", "Pd", "Pd", "Pd", "Pd", "Pd", "Pd", "Pd", "Pd", "Pd", "Pd", "Pd", "Pd", "Pd", "Pd", "Pd", "Pd", "Pd", "Pd", "Pd"], "cell": [[8.290332, 0.0, 0.0], [0.0, 8.290332, 0.0], [0.0, -0.829033, 21.45435]], "positions": [[0.69527, 4.89909, 16.166344], [2.076992, 0.810396, 17.327598], [0.69527, 3.049759, 17.936848], [2.076992, 5.432188, 18.452861], [0.69527, -0.615009, 19.150473], [2.076992, 1.679706, 19.903802], [0.69527, 4.024888, 20.475578], [2.076992, 6.334565, 21.094363], [0.69527, 1.134048, 0.386601], [2.076992, 3.443725, 1.005386], [0.69527, 5.788907, 1.577162], [2.076992, 8.083622, 2.330491], [0.69527, 2.036425, 3.028103], [2.076992, 4.418855, 3.544117], [0.69527, 6.658217, 4.153366], [2.076992, 2.569524, 5.31462], [2.076992, 7.167087, 15.620691], [0.69527, 1.235042, 15.027738], [2.076992, 3.478372, 14.340976], [0.69527, 5.801239, 13.632337], [2.076992, -0.168265, 13.031997], [0.69527, 2.124905, 12.386437], [2.076992, 4.421318, 11.703993], [0.69527, 6.730437, 11.05559], [2.076992, 0.738176, 10.425375], [0.69527, 3.047296, 9.776971], [2.076992, 5.343708, 9.094527], [0.69527, 7.636878, 8.448967], [2.076992, 1.667375, 7.848627], [0.69527, 3.990242, 7.139988], [2.076992, 6.233572, 6.453226], [0.69527, 0.301526, 5.860273], [3.458714, 4.89909, 16.166344], [4.840436, 0.810396, 17.327598], [3.458714, 3.049759, 17.936848], [4.840436, 5.432188, 18.452861], [3.458714, -0.615009, 19.150473], [4.840436, 1.679706, 19.903802], [3.458714, 4.024888, 20.475578], [4.840436, 6.334565, 21.094363], [3.458714, 1.134048, 0.386601], [4.840436, 3.443725, 1.005386], [3.458714, 5.788907, 1.577162], [4.840436, 8.083622, 2.330491], [3.458714, 2.036425, 3.028103], [4.840436, 4.418855, 3.544117], [3.458714, 6.658217, 4.153366], [4.840436, 2.569524, 5.31462], [4.840436, 7.167087, 15.620691], [3.458714, 1.235042, 15.027738], [4.840436, 3.478372, 14.340976], [3.458714, 5.801239, 13.632337], [4.840436, -0.168265, 13.031997], [3.458714, 2.124905, 12.386437], [4.840436, 4.421318, 11.703993], [3.458714, 6.730437, 11.05559], [4.840436, 0.738176, 10.425375], [3.458714, 3.047296, 9.776971], [4.840436, 5.343708, 9.094527], [3.458714, 7.636878, 8.448967], [4.840436, 1.667375, 7.848627], [3.458714, 3.990242, 7.139988], [4.840436, 6.233572, 6.453226], [3.458714, 0.301526, 5.860273], [6.222158, 4.89909, 16.166344], [7.60388, 0.810396, 17.327598], [6.222158, 3.049759, 17.936848], [7.60388, 5.432188, 18.452861], [6.222158, -0.615009, 19.150473], [7.60388, 1.679706, 19.903802], [6.222158, 4.024888, 20.475578], [7.60388, 6.334565, 21.094363], [6.222158, 1.134048, 0.386601], [7.60388, 3.443725, 1.005386], [6.222158, 5.788907, 1.577162], [7.60388, 8.083622, 2.330491], [6.222158, 2.036425, 3.028103], [7.60388, 4.418855, 3.544117], [6.222158, 6.658217, 4.153366], [7.60388, 2.569524, 5.31462], [7.60388, 7.167087, 15.620691], [6.222158, 1.235042, 15.027738], [7.60388, 3.478372, 14.340976], [6.222158, 5.801239, 13.632337], [7.60388, -0.168265, 13.031997], [6.222158, 2.124905, 12.386437], [7.60388, 4.421318, 11.703993], [6.222158, 6.730437, 11.05559], [7.60388, 0.738176, 10.425375], [6.222158, 3.047296, 9.776971], [7.60388, 5.343708, 9.094527], [6.222158, 7.636878, 8.448967], [7.60388, 1.667375, 7.848627], [6.222158, 3.990242, 7.139988], [7.60388, 6.233572, 6.453226], [6.222158, 0.301526, 5.860273]]}}, {"cell": "Σ9(221) tilt boundary with one Au", "site": "in place of one Pd, 0.1 Å from site 5, with like sites only 2.76 Å apart, 12 neighbours at 2.74–3.27 Å and the next at 3.77", "energy_from_the_grain_eV": -0.072, "k_mesh": [4, 4, 2], "energy_eV": -676801.2227539942, "stress_GPa": [[1.0886, -0.0, 0.0], [-0.0, -0.0405, -0.0682], [0.0, -0.0682, -0.8]], "total_site_moment_bohr_magnetons": 0.0, "start_made_by": "relaxation in the learned potential PET-OMat", "start_angstrom": {"symbols": ["Pd", "Pd", "Pd", "Pd", "Pd", "Pd", "Pd", "Pd", "Pd", "Pd", "Pd", "Pd", "Pd", "Pd", "Pd", "Pd", "Pd", "Pd", "Pd", "Pd", "Pd", "Pd", "Pd", "Pd", "Pd", "Pd", "Pd", "Pd", "Pd", "Pd", "Pd", "Pd", "Pd", "Pd", "Pd", "Pd", "Pd", "Pd", "Pd", "Pd", "Pd", "Pd", "Pd", "Pd", "Au", "Pd", "Pd", "Pd", "Pd", "Pd", "Pd", "Pd", "Pd", "Pd", "Pd", "Pd", "Pd", "Pd", "Pd", "Pd", "Pd", "Pd", "Pd", "Pd", "Pd", "Pd", "Pd", "Pd", "Pd", "Pd", "Pd", "Pd", "Pd", "Pd", "Pd", "Pd", "Pd", "Pd", "Pd", "Pd", "Pd", "Pd", "Pd", "Pd", "Pd", "Pd", "Pd", "Pd", "Pd", "Pd", "Pd", "Pd", "Pd", "Pd", "Pd", "Pd"], "cell": [[8.290332, 0.0, 0.0], [0.0, 8.290332, 0.0], [0.0, -0.829033, 21.45435]], "positions": [[0.695704, 4.896788, 16.167567], [2.077606, 0.815035, 17.328508], [0.695858, 3.050043, 17.938873], [2.077597, 5.430848, 18.449751], [0.696686, -0.616519, 19.146935], [2.077135, 1.676324, 19.904199], [0.694241, 4.018535, 20.473052], [2.076866, 6.323732, 21.084854], [0.694181, 1.127701, 0.38241], [2.073766, 3.43589, 1.009392], [0.691966, 5.772934, 1.573597], [2.063698, 8.053344, 2.304688], [0.68523, 2.021559, 3.045505], [2.07241, 4.434085, 3.55131], [0.690962, 6.670663, 4.158568], [2.065376, 2.601539, 5.348686], [2.078293, 7.167257, 15.629972], [0.69615, 1.238382, 15.031895], [2.077636, 3.481648, 14.342891], [0.696344, 5.808193, 13.639776], [2.078144, -0.162175, 13.040488], [0.696201, 2.130587, 12.391518], [2.07784, 4.43091, 11.712637], [0.696575, 6.742195, 11.065557], [2.078031, 0.747774, 10.432771], [0.695663, 3.05942, 9.787867], [2.078279, 5.360043, 9.107576], [0.696898, 7.650161, 8.454619], [2.077371, 1.680613, 7.861454], [0.691924, 4.015072, 7.163358], [2.078859, 6.249875, 6.457044], [0.695675, 0.317491, 5.86395], [3.459658, 4.895407, 16.167787], [4.84171, 0.815035, 17.328508], [3.459658, 3.049743, 17.940613], [4.841719, 5.430848, 18.449751], [3.459658, -0.618603, 19.141055], [4.842181, 1.676324, 19.904199], [3.459658, 4.016192, 20.475587], [4.84245, 6.323732, 21.084854], [3.459658, 1.121242, 0.370671], [4.84555, 3.43589, 1.009392], [3.459658, 5.779592, 1.57202], [4.855618, 8.053344, 2.304688], [3.459658, 1.997753, 3.05956], [4.846907, 4.434085, 3.55131], [3.459658, 6.675443, 4.153481], [4.85394, 2.601539, 5.348686], [4.841023, 7.167257, 15.629972], [3.459658, 1.238474, 15.031815], [4.84168, 3.481648, 14.342891], [3.459658, 5.80743, 13.639812], [4.841172, -0.162175, 13.040488], [3.459658, 2.131242, 12.391759], [4.841477, 4.43091, 11.712637], [3.459658, 6.741798, 11.065329], [4.841286, 0.747774, 10.432771], [3.459658, 3.06006, 9.787363], [4.841038, 5.360043, 9.107576], [3.459658, 7.649452, 8.455791], [4.841945, 1.680613, 7.861454], [3.459658, 4.011432, 7.158375], [4.840457, 6.249875, 6.457044], [3.459658, 0.31954, 5.867963], [6.223612, 4.896788, 16.167567], [7.604824, 0.813914, 17.329691], [6.223459, 3.050043, 17.938873], [7.604824, 5.433033, 18.450991], [6.222631, -0.616519, 19.146935], [7.604824, 1.676262, 19.905254], [6.225075, 4.018535, 20.473052], [7.604824, 6.327711, 21.090638], [6.225135, 1.127701, 0.38241], [7.604824, 3.431207, 1.011012], [6.227351, 5.772934, 1.573597], [7.604824, 8.07308, 2.320835], [6.234087, 2.021559, 3.045505], [7.604824, 4.420668, 3.545702], [6.228354, 6.670663, 4.158568], [7.604824, 2.593286, 5.332988], [7.604824, 7.168019, 15.629166], [6.223167, 1.238382, 15.031895], [7.604824, 3.481681, 14.342657], [6.222973, 5.808193, 13.639776], [7.604824, -0.161765, 13.039782], [6.223116, 2.130587, 12.391518], [7.604824, 4.43082, 11.713341], [6.222741, 6.742195, 11.065557], [7.604824, 0.747754, 10.431259], [6.223654, 3.05942, 9.787867], [7.604824, 5.362145, 9.111031], [6.222418, 7.650161, 8.454619], [7.604824, 1.680965, 7.857334], [6.227393, 4.015072, 7.163358], [7.604824, 6.252628, 6.461864], [6.223641, 0.317491, 5.86395]]}, "relaxed_by_dft_angstrom": {"symbols": ["Pd", "Pd", "Pd", "Pd", "Pd", "Pd", "Pd", "Pd", "Pd", "Pd", "Pd", "Pd", "Pd", "Pd", "Pd", "Pd", "Pd", "Pd", "Pd", "Pd", "Pd", "Pd", "Pd", "Pd", "Pd", "Pd", "Pd", "Pd", "Pd", "Pd", "Pd", "Pd", "Pd", "Pd", "Pd", "Pd", "Pd", "Pd", "Pd", "Pd", "Pd", "Pd", "Pd", "Pd", "Au", "Pd", "Pd", "Pd", "Pd", "Pd", "Pd", "Pd", "Pd", "Pd", "Pd", "Pd", "Pd", "Pd", "Pd", "Pd", "Pd", "Pd", "Pd", "Pd", "Pd", "Pd", "Pd", "Pd", "Pd", "Pd", "Pd", "Pd", "Pd", "Pd", "Pd", "Pd", "Pd", "Pd", "Pd", "Pd", "Pd", "Pd", "Pd", "Pd", "Pd", "Pd", "Pd", "Pd", "Pd", "Pd", "Pd", "Pd", "Pd", "Pd", "Pd", "Pd"], "cell": [[8.290332, 0.0, 0.0], [0.0, 8.290332, 0.0], [0.0, -0.829033, 21.45435]], "positions": [[0.695704, 4.896788, 16.167567], [2.077606, 0.815035, 17.328508], [0.695858, 3.050043, 17.938873], [2.077597, 5.430848, 18.449751], [0.696686, -0.616519, 19.146935], [2.077135, 1.676324, 19.904199], [0.694241, 4.018535, 20.473052], [2.076866, 6.323732, 21.084854], [0.694181, 1.127701, 0.38241], [2.073766, 3.43589, 1.009392], [0.691966, 5.772934, 1.573597], [2.063698, 8.053344, 2.304688], [0.68523, 2.021559, 3.045505], [2.07241, 4.434085, 3.55131], [0.690962, 6.670663, 4.158568], [2.065376, 2.601539, 5.348686], [2.078293, 7.167257, 15.629972], [0.69615, 1.238382, 15.031895], [2.077636, 3.481648, 14.342891], [0.696344, 5.808193, 13.639776], [2.078144, -0.162175, 13.040488], [0.696201, 2.130587, 12.391518], [2.07784, 4.43091, 11.712637], [0.696575, 6.742195, 11.065557], [2.078031, 0.747774, 10.432771], [0.695663, 3.05942, 9.787867], [2.078279, 5.360043, 9.107576], [0.696898, 7.650161, 8.454619], [2.077371, 1.680613, 7.861454], [0.691924, 4.015072, 7.163358], [2.078859, 6.249875, 6.457044], [0.695675, 0.317491, 5.86395], [3.459658, 4.895407, 16.167787], [4.84171, 0.815035, 17.328508], [3.459658, 3.049743, 17.940613], [4.841719, 5.430848, 18.449751], [3.459658, -0.618603, 19.141055], [4.842181, 1.676324, 19.904199], [3.459658, 4.016192, 20.475587], [4.84245, 6.323732, 21.084854], [3.459658, 1.121242, 0.370671], [4.84555, 3.43589, 1.009392], [3.459658, 5.779592, 1.57202], [4.855618, 8.053344, 2.304688], [3.459658, 1.997753, 3.05956], [4.846907, 4.434085, 3.55131], [3.459658, 6.675443, 4.153481], [4.85394, 2.601539, 5.348686], [4.841023, 7.167257, 15.629972], [3.459658, 1.238474, 15.031815], [4.84168, 3.481648, 14.342891], [3.459658, 5.80743, 13.639812], [4.841172, -0.162175, 13.040488], [3.459658, 2.131242, 12.391759], [4.841477, 4.43091, 11.712637], [3.459658, 6.741798, 11.065329], [4.841286, 0.747774, 10.432771], [3.459658, 3.06006, 9.787363], [4.841038, 5.360043, 9.107576], [3.459658, 7.649452, 8.455791], [4.841945, 1.680613, 7.861454], [3.459658, 4.011432, 7.158375], [4.840457, 6.249875, 6.457044], [3.459658, 0.31954, 5.867963], [6.223612, 4.896788, 16.167567], [7.604824, 0.813914, 17.329691], [6.223459, 3.050043, 17.938873], [7.604824, 5.433033, 18.450991], [6.222631, -0.616519, 19.146935], [7.604824, 1.676262, 19.905254], [6.225075, 4.018535, 20.473052], [7.604824, 6.327711, 21.090638], [6.225135, 1.127701, 0.38241], [7.604824, 3.431207, 1.011012], [6.227351, 5.772934, 1.573597], [7.604824, 8.07308, 2.320835], [6.234087, 2.021559, 3.045505], [7.604824, 4.420668, 3.545702], [6.228354, 6.670663, 4.158568], [7.604824, 2.593286, 5.332988], [7.604824, 7.168019, 15.629166], [6.223167, 1.238382, 15.031895], [7.604824, 3.481681, 14.342657], [6.222973, 5.808193, 13.639776], [7.604824, -0.161765, 13.039782], [6.223116, 2.130587, 12.391518], [7.604824, 4.43082, 11.713341], [6.222741, 6.742195, 11.065557], [7.604824, 0.747754, 10.431259], [6.223654, 3.05942, 9.787867], [7.604824, 5.362145, 9.111031], [6.222418, 7.650161, 8.454619], [7.604824, 1.680965, 7.857334], [6.227393, 4.015072, 7.163358], [7.604824, 6.252628, 6.461864], [6.223641, 0.317491, 5.86395]]}}, {"cell": "Σ9(221) tilt boundary with one Au", "site": "in place of one Pd, 0.0 Å from site 6, with like sites only 2.76 Å apart, 11 neighbours at 2.72–2.89 Å and the next at 3.79", "energy_from_the_grain_eV": -0.029, "k_mesh": [4, 4, 2], "energy_eV": -676801.1805689196, "stress_GPa": [[1.0597, -0.0, 0.0], [-0.0, -0.1441, 0.0072], [0.0, 0.0072, -0.772]], "total_site_moment_bohr_magnetons": 0.0, "start_made_by": "relaxation in the learned potential PET-OMat", "start_angstrom": {"symbols": ["Pd", "Pd", "Pd", "Pd", "Pd", "Pd", "Pd", "Pd", "Pd", "Pd", "Pd", "Pd", "Pd", "Pd", "Pd", "Pd", "Pd", "Pd", "Pd", "Pd", "Pd", "Pd", "Pd", "Pd", "Pd", "Pd", "Pd", "Pd", "Pd", "Pd", "Pd", "Pd", "Pd", "Pd", "Pd", "Pd", "Pd", "Pd", "Pd", "Pd", "Pd", "Pd", "Pd", "Pd", "Pd", "Pd", "Pd", "Pd", "Pd", "Pd", "Pd", "Pd", "Pd", "Pd", "Pd", "Pd", "Pd", "Pd", "Pd", "Pd", "Pd", "Pd", "Pd", "Pd", "Pd", "Pd", "Pd", "Pd", "Pd", "Pd", "Pd", "Pd", "Pd", "Pd", "Pd", "Au", "Pd", "Pd", "Pd", "Pd", "Pd", "Pd", "Pd", "Pd", "Pd", "Pd", "Pd", "Pd", "Pd", "Pd", "Pd", "Pd", "Pd", "Pd", "Pd", "Pd"], "cell": [[8.290332, 0.0, 0.0], [0.0, 8.290332, 0.0], [0.0, -0.829033, 21.45435]], "positions": [[0.69632, 4.896985, 16.164673], [2.078309, 0.818279, 17.328121], [0.696306, 3.055817, 17.938131], [2.077531, 5.441014, 18.449446], [0.696319, -0.609828, 19.148344], [2.080786, 1.687013, 19.899283], [0.696897, 4.031501, 20.471763], [2.079287, 6.340919, 21.094798], [0.702995, 1.143888, 0.378462], [2.08346, 3.447752, 0.997265], [0.703168, 5.78459, 1.576998], [2.08564, 8.086529, 2.346479], [0.708061, 2.076501, 3.024221], [2.088992, 4.419849, 3.539758], [0.708462, 6.621425, 4.189267], [2.078037, 2.576238, 5.320261], [2.077975, 7.167672, 15.629691], [0.696212, 1.236642, 15.030255], [2.077908, 3.479304, 14.341889], [0.696289, 5.804401, 13.637444], [2.078067, -0.166649, 13.039724], [0.696257, 2.126143, 12.390455], [2.077893, 4.423513, 11.70962], [0.69635, 6.734498, 11.064473], [2.077749, 0.741991, 10.433366], [0.695935, 3.049468, 9.782435], [2.078081, 5.347049, 9.106344], [0.695982, 7.643631, 8.461251], [2.077736, 1.671468, 7.853793], [0.696377, 3.994587, 7.147182], [2.082595, 6.242626, 6.480602], [0.697276, 0.304319, 5.866284], [3.459658, 4.897291, 16.166276], [4.841007, 0.818279, 17.328121], [3.459658, 3.057135, 17.939314], [4.841785, 5.441014, 18.449446], [3.459658, -0.608704, 19.150576], [4.83853, 1.687013, 19.899283], [3.459658, 4.034625, 20.473608], [4.84003, 6.340919, 21.094798], [3.459658, 1.136254, 0.389505], [4.835856, 3.447752, 0.997265], [3.459658, 5.797937, 1.577672], [4.833676, 8.086529, 2.346479], [3.459658, 2.039776, 3.030759], [4.830324, 4.419849, 3.539758], [3.459658, 6.651478, 4.171], [4.841279, 2.576238, 5.320261], [4.841341, 7.167672, 15.629691], [3.459658, 1.236265, 15.030323], [4.841408, 3.479304, 14.341889], [3.459658, 5.803541, 13.638153], [4.841249, -0.166649, 13.039724], [3.459658, 2.1265, 12.391152], [4.841423, 4.423513, 11.70962], [3.459658, 6.734318, 11.065161], [4.841567, 0.741991, 10.433366], [3.459658, 3.049147, 9.78277], [4.841235, 5.347049, 9.106344], [3.459658, 7.645775, 8.462554], [4.841581, 1.671468, 7.853793], [3.459658, 3.992763, 7.148981], [4.836721, 6.242626, 6.480602], [3.459658, 0.307401, 5.864003], [6.222996, 4.896985, 16.164673], [7.604824, 0.818035, 17.32817], [6.22301, 3.055817, 17.938131], [7.604824, 5.440211, 18.445633], [6.222997, -0.609828, 19.148344], [7.604824, 1.68481, 19.90162], [6.222419, 4.031501, 20.471763], [7.604824, 6.337636, 21.090791], [6.216321, 1.143888, 0.378462], [7.604824, 3.454261, 0.996559], [6.216148, 5.78459, 1.576998], [7.604824, 8.096613, 2.373983], [6.211255, 2.076501, 3.024221], [7.604824, 4.417729, 3.544299], [6.210854, 6.621425, 4.189267], [7.604824, 2.571798, 5.320808], [7.604824, 7.167702, 15.629123], [6.223104, 1.236642, 15.030255], [7.604824, 3.479422, 14.340747], [6.223028, 5.804401, 13.637444], [7.604824, -0.166171, 13.039092], [6.223059, 2.126143, 12.390455], [7.604824, 4.423767, 11.709058], [6.222966, 6.734498, 11.064473], [7.604824, 0.742073, 10.432457], [6.223381, 3.049468, 9.782435], [7.604824, 5.347237, 9.10582], [6.223334, 7.643631, 8.461251], [7.604824, 1.671234, 7.853669], [6.222939, 3.994587, 7.147182], [7.604824, 6.241365, 6.47726], [6.222041, 0.304319, 5.866284]]}, "relaxed_by_dft_angstrom": {"symbols": ["Pd", "Pd", "Pd", "Pd", "Pd", "Pd", "Pd", "Pd", "Pd", "Pd", "Pd", "Pd", "Pd", "Pd", "Pd", "Pd", "Pd", "Pd", "Pd", "Pd", "Pd", "Pd", "Pd", "Pd", "Pd", "Pd", "Pd", "Pd", "Pd", "Pd", "Pd", "Pd", "Pd", "Pd", "Pd", "Pd", "Pd", "Pd", "Pd", "Pd", "Pd", "Pd", "Pd", "Pd", "Pd", "Pd", "Pd", "Pd", "Pd", "Pd", "Pd", "Pd", "Pd", "Pd", "Pd", "Pd", "Pd", "Pd", "Pd", "Pd", "Pd", "Pd", "Pd", "Pd", "Pd", "Pd", "Pd", "Pd", "Pd", "Pd", "Pd", "Pd", "Pd", "Pd", "Pd", "Au", "Pd", "Pd", "Pd", "Pd", "Pd", "Pd", "Pd", "Pd", "Pd", "Pd", "Pd", "Pd", "Pd", "Pd", "Pd", "Pd", "Pd", "Pd", "Pd", "Pd"], "cell": [[8.290332, 0.0, 0.0], [0.0, 8.290332, 0.0], [0.0, -0.829033, 21.45435]], "positions": [[0.69632, 4.896985, 16.164673], [2.078309, 0.818279, 17.328121], [0.696306, 3.055817, 17.938131], [2.077531, 5.441014, 18.449446], [0.696319, -0.609828, 19.148344], [2.080786, 1.687013, 19.899283], [0.696897, 4.031501, 20.471763], [2.079287, 6.340919, 21.094798], [0.702995, 1.143888, 0.378462], [2.08346, 3.447752, 0.997265], [0.703168, 5.78459, 1.576998], [2.08564, 8.086529, 2.346479], [0.708061, 2.076501, 3.024221], [2.088992, 4.419849, 3.539758], [0.708462, 6.621425, 4.189267], [2.078037, 2.576238, 5.320261], [2.077975, 7.167672, 15.629691], [0.696212, 1.236642, 15.030255], [2.077908, 3.479304, 14.341889], [0.696289, 5.804401, 13.637444], [2.078067, -0.166649, 13.039724], [0.696257, 2.126143, 12.390455], [2.077893, 4.423513, 11.70962], [0.69635, 6.734498, 11.064473], [2.077749, 0.741991, 10.433366], [0.695935, 3.049468, 9.782435], [2.078081, 5.347049, 9.106344], [0.695982, 7.643631, 8.461251], [2.077736, 1.671468, 7.853793], [0.696377, 3.994587, 7.147182], [2.082595, 6.242626, 6.480602], [0.697276, 0.304319, 5.866284], [3.459658, 4.897291, 16.166276], [4.841007, 0.818279, 17.328121], [3.459658, 3.057135, 17.939314], [4.841785, 5.441014, 18.449446], [3.459658, -0.608704, 19.150576], [4.83853, 1.687013, 19.899283], [3.459658, 4.034625, 20.473608], [4.84003, 6.340919, 21.094798], [3.459658, 1.136254, 0.389505], [4.835856, 3.447752, 0.997265], [3.459658, 5.797937, 1.577672], [4.833676, 8.086529, 2.346479], [3.459658, 2.039776, 3.030759], [4.830324, 4.419849, 3.539758], [3.459658, 6.651478, 4.171], [4.841279, 2.576238, 5.320261], [4.841341, 7.167672, 15.629691], [3.459658, 1.236265, 15.030323], [4.841408, 3.479304, 14.341889], [3.459658, 5.803541, 13.638153], [4.841249, -0.166649, 13.039724], [3.459658, 2.1265, 12.391152], [4.841423, 4.423513, 11.70962], [3.459658, 6.734318, 11.065161], [4.841567, 0.741991, 10.433366], [3.459658, 3.049147, 9.78277], [4.841235, 5.347049, 9.106344], [3.459658, 7.645775, 8.462554], [4.841581, 1.671468, 7.853793], [3.459658, 3.992763, 7.148981], [4.836721, 6.242626, 6.480602], [3.459658, 0.307401, 5.864003], [6.222996, 4.896985, 16.164673], [7.604824, 0.818035, 17.32817], [6.22301, 3.055817, 17.938131], [7.604824, 5.440211, 18.445633], [6.222997, -0.609828, 19.148344], [7.604824, 1.68481, 19.90162], [6.222419, 4.031501, 20.471763], [7.604824, 6.337636, 21.090791], [6.216321, 1.143888, 0.378462], [7.604824, 3.454261, 0.996559], [6.216148, 5.78459, 1.576998], [7.604824, 8.096613, 2.373983], [6.211255, 2.076501, 3.024221], [7.604824, 4.417729, 3.544299], [6.210854, 6.621425, 4.189267], [7.604824, 2.571798, 5.320808], [7.604824, 7.167702, 15.629123], [6.223104, 1.236642, 15.030255], [7.604824, 3.479422, 14.340747], [6.223028, 5.804401, 13.637444], [7.604824, -0.166171, 13.039092], [6.223059, 2.126143, 12.390455], [7.604824, 4.423767, 11.709058], [6.222966, 6.734498, 11.064473], [7.604824, 0.742073, 10.432457], [6.223381, 3.049468, 9.782435], [7.604824, 5.347237, 9.10582], [6.223334, 7.643631, 8.461251], [7.604824, 1.671234, 7.853669], [6.222939, 3.994587, 7.147182], [7.604824, 6.241365, 6.47726], [6.222041, 0.304319, 5.866284]]}}, {"cell": "Σ9(221) tilt boundary with one Au", "site": "in place of one Pd, 0.1 Å from site 3, with like sites only 2.76 Å apart, 11 neighbours at 2.63–3.21 Å and the next at 3.75", "energy_from_the_grain_eV": -0.016, "k_mesh": [4, 4, 2], "energy_eV": -676801.1674304665, "stress_GPa": [[1.1309, -0.0, 0.0], [-0.0, -0.1046, -0.1077], [0.0, -0.1077, -0.7735]], "total_site_moment_bohr_magnetons": 0.0, "start_made_by": "relaxation in the learned potential PET-OMat", "start_angstrom": {"symbols": ["Pd", "Pd", "Pd", "Pd", "Pd", "Pd", "Pd", "Pd", "Pd", "Pd", "Pd", "Pd", "Pd", "Pd", "Pd", "Pd", "Pd", "Pd", "Pd", "Pd", "Pd", "Pd", "Pd", "Pd", "Pd", "Pd", "Pd", "Pd", "Pd", "Pd", "Pd", "Pd", "Pd", "Pd", "Pd", "Pd", "Pd", "Pd", "Pd", "Pd", "Pd", "Pd", "Pd", "Pd", "Pd", "Pd", "Pd", "Pd", "Pd", "Pd", "Pd", "Pd", "Pd", "Pd", "Pd", "Pd", "Pd", "Pd", "Pd", "Pd", "Pd", "Pd", "Pd", "Pd", "Pd", "Pd", "Pd", "Pd", "Pd", "Pd", "Pd", "Pd", "Pd", "Pd", "Pd", "Pd", "Pd", "Pd", "Pd", "Pd", "Au", "Pd", "Pd", "Pd", "Pd", "Pd", "Pd", "Pd", "Pd", "Pd", "Pd", "Pd", "Pd", "Pd", "Pd", "Pd"], "cell": [[8.290332, 0.0, 0.0], [0.0, 8.290332, 0.0], [0.0, -0.829033, 21.45435]], "positions": [[0.710288, 4.835075, 16.153334], [2.077596, 0.842237, 17.330443], [0.706164, 3.081384, 17.992096], [2.079086, 5.466276, 18.439104], [0.694325, -0.586328, 19.151219], [2.079433, 1.696832, 19.923948], [0.697046, 4.057836, 20.494489], [2.078674, 6.359549, 21.094847], [0.696616, 1.15059, 0.39956], [2.078065, 3.464315, 1.0156], [0.69627, 5.811417, 1.585176], [2.078431, 8.100416, 2.34004], [0.696527, 2.051634, 3.034265], [2.078113, 4.431705, 3.552794], [0.69636, 6.668831, 4.157857], [2.078085, 2.57263, 5.317072], [2.092142, 7.151786, 15.649394], [0.703553, 1.225805, 15.028503], [2.083799, 3.45636, 14.316544], [0.699443, 5.78468, 13.635433], [2.080016, -0.184416, 13.036566], [0.696025, 2.105525, 12.376773], [2.078971, 4.410413, 11.698024], [0.695674, 6.722389, 11.06078], [2.0774, 0.72608, 10.421329], [0.696141, 3.039784, 9.774958], [2.077618, 5.339643, 9.09571], [0.696168, 7.631285, 8.44878], [2.077957, 1.664304, 7.848692], [0.696132, 3.989872, 7.142332], [2.077905, 6.232613, 6.45383], [0.696267, 0.304958, 5.863842], [3.459658, 4.863837, 16.154037], [4.841721, 0.842237, 17.330443], [3.459658, 3.070029, 17.96542], [4.84023, 5.466276, 18.439104], [3.459658, -0.588065, 19.151785], [4.839883, 1.696832, 19.923948], [3.459658, 4.052354, 20.48262], [4.840643, 6.359549, 21.094847], [3.459658, 1.150787, 0.397782], [4.841251, 3.464315, 1.0156], [3.459658, 5.809293, 1.581339], [4.840885, 8.100416, 2.34004], [3.459658, 2.053367, 3.031971], [4.841203, 4.431705, 3.552794], [3.459658, 6.668715, 4.156627], [4.841231, 2.57263, 5.317072], [4.827175, 7.151786, 15.649394], [3.459658, 1.21464, 15.022488], [4.835517, 3.45636, 14.316544], [3.459658, 5.790894, 13.635822], [4.8393, -0.184416, 13.036566], [3.459658, 2.10577, 12.373139], [4.840346, 4.410413, 11.698024], [3.459658, 6.721147, 11.057397], [4.841916, 0.72608, 10.421329], [3.459658, 3.039609, 9.772877], [4.841698, 5.339643, 9.09571], [3.459658, 7.631177, 8.448241], [4.841359, 1.664304, 7.848692], [3.459658, 3.989951, 7.140868], [4.841412, 6.232613, 6.45383], [3.459658, 0.304362, 5.864227], [6.209029, 4.835075, 16.153334], [7.604824, 0.898841, 17.351685], [6.213152, 3.081384, 17.992096], [7.604824, 5.460592, 18.438391], [6.224991, -0.586328, 19.151219], [7.604824, 1.703384, 19.934807], [6.22227, 4.057836, 20.494489], [7.604824, 6.361339, 21.094491], [6.2227, 1.15059, 0.39956], [7.604824, 3.464969, 1.021336], [6.223046, 5.811417, 1.585176], [7.604824, 8.100622, 2.340709], [6.222789, 2.051634, 3.034265], [7.604824, 4.431839, 3.555457], [6.222956, 6.668831, 4.157857], [7.604824, 2.572531, 5.31852], [7.604824, 7.141731, 15.705909], [6.215763, 1.225805, 15.028503], [7.604824, 3.452633, 14.323348], [6.219873, 5.78468, 13.635433], [7.604824, -0.183651, 13.042457], [6.223292, 2.105525, 12.376773], [7.604824, 4.410383, 11.701964], [6.223642, 6.722389, 11.06078], [7.604824, 0.726984, 10.4208], [6.223176, 3.039784, 9.774958], [7.604824, 5.339566, 9.098014], [6.223149, 7.631285, 8.44878], [7.604824, 1.664034, 7.84895], [6.223184, 3.989872, 7.142332], [7.604824, 6.232862, 6.454922], [6.223049, 0.304958, 5.863842]]}, "relaxed_by_dft_angstrom": {"symbols": ["Pd", "Pd", "Pd", "Pd", "Pd", "Pd", "Pd", "Pd", "Pd", "Pd", "Pd", "Pd", "Pd", "Pd", "Pd", "Pd", "Pd", "Pd", "Pd", "Pd", "Pd", "Pd", "Pd", "Pd", "Pd", "Pd", "Pd", "Pd", "Pd", "Pd", "Pd", "Pd", "Pd", "Pd", "Pd", "Pd", "Pd", "Pd", "Pd", "Pd", "Pd", "Pd", "Pd", "Pd", "Pd", "Pd", "Pd", "Pd", "Pd", "Pd", "Pd", "Pd", "Pd", "Pd", "Pd", "Pd", "Pd", "Pd", "Pd", "Pd", "Pd", "Pd", "Pd", "Pd", "Pd", "Pd", "Pd", "Pd", "Pd", "Pd", "Pd", "Pd", "Pd", "Pd", "Pd", "Pd", "Pd", "Pd", "Pd", "Pd", "Au", "Pd", "Pd", "Pd", "Pd", "Pd", "Pd", "Pd", "Pd", "Pd", "Pd", "Pd", "Pd", "Pd", "Pd", "Pd"], "cell": [[8.290332, 0.0, 0.0], [0.0, 8.290332, 0.0], [0.0, -0.829033, 21.45435]], "positions": [[0.710288, 4.835075, 16.153334], [2.077596, 0.842237, 17.330443], [0.706164, 3.081384, 17.992096], [2.079086, 5.466276, 18.439104], [0.694325, -0.586328, 19.151219], [2.079433, 1.696832, 19.923948], [0.697046, 4.057836, 20.494489], [2.078674, 6.359549, 21.094847], [0.696616, 1.15059, 0.39956], [2.078065, 3.464315, 1.0156], [0.69627, 5.811417, 1.585176], [2.078431, 8.100416, 2.34004], [0.696527, 2.051634, 3.034265], [2.078113, 4.431705, 3.552794], [0.69636, 6.668831, 4.157857], [2.078085, 2.57263, 5.317072], [2.092142, 7.151786, 15.649394], [0.703553, 1.225805, 15.028503], [2.083799, 3.45636, 14.316544], [0.699443, 5.78468, 13.635433], [2.080016, -0.184416, 13.036566], [0.696025, 2.105525, 12.376773], [2.078971, 4.410413, 11.698024], [0.695674, 6.722389, 11.06078], [2.0774, 0.72608, 10.421329], [0.696141, 3.039784, 9.774958], [2.077618, 5.339643, 9.09571], [0.696168, 7.631285, 8.44878], [2.077957, 1.664304, 7.848692], [0.696132, 3.989872, 7.142332], [2.077905, 6.232613, 6.45383], [0.696267, 0.304958, 5.863842], [3.459658, 4.863837, 16.154037], [4.841721, 0.842237, 17.330443], [3.459658, 3.070029, 17.96542], [4.84023, 5.466276, 18.439104], [3.459658, -0.588065, 19.151785], [4.839883, 1.696832, 19.923948], [3.459658, 4.052354, 20.48262], [4.840643, 6.359549, 21.094847], [3.459658, 1.150787, 0.397782], [4.841251, 3.464315, 1.0156], [3.459658, 5.809293, 1.581339], [4.840885, 8.100416, 2.34004], [3.459658, 2.053367, 3.031971], [4.841203, 4.431705, 3.552794], [3.459658, 6.668715, 4.156627], [4.841231, 2.57263, 5.317072], [4.827175, 7.151786, 15.649394], [3.459658, 1.21464, 15.022488], [4.835517, 3.45636, 14.316544], [3.459658, 5.790894, 13.635822], [4.8393, -0.184416, 13.036566], [3.459658, 2.10577, 12.373139], [4.840346, 4.410413, 11.698024], [3.459658, 6.721147, 11.057397], [4.841916, 0.72608, 10.421329], [3.459658, 3.039609, 9.772877], [4.841698, 5.339643, 9.09571], [3.459658, 7.631177, 8.448241], [4.841359, 1.664304, 7.848692], [3.459658, 3.989951, 7.140868], [4.841412, 6.232613, 6.45383], [3.459658, 0.304362, 5.864227], [6.209029, 4.835075, 16.153334], [7.604824, 0.898841, 17.351685], [6.213152, 3.081384, 17.992096], [7.604824, 5.460592, 18.438391], [6.224991, -0.586328, 19.151219], [7.604824, 1.703384, 19.934807], [6.22227, 4.057836, 20.494489], [7.604824, 6.361339, 21.094491], [6.2227, 1.15059, 0.39956], [7.604824, 3.464969, 1.021336], [6.223046, 5.811417, 1.585176], [7.604824, 8.100622, 2.340709], [6.222789, 2.051634, 3.034265], [7.604824, 4.431839, 3.555457], [6.222956, 6.668831, 4.157857], [7.604824, 2.572531, 5.31852], [7.604824, 7.141731, 15.705909], [6.215763, 1.225805, 15.028503], [7.604824, 3.452633, 14.323348], [6.219873, 5.78468, 13.635433], [7.604824, -0.183651, 13.042457], [6.223292, 2.105525, 12.376773], [7.604824, 4.410383, 11.701964], [6.223642, 6.722389, 11.06078], [7.604824, 0.726984, 10.4208], [6.223176, 3.039784, 9.774958], [7.604824, 5.339566, 9.098014], [6.223149, 7.631285, 8.44878], [7.604824, 1.664034, 7.84895], [6.223184, 3.989872, 7.142332], [7.604824, 6.232862, 6.454922], [6.223049, 0.304958, 5.863842]]}}, {"cell": "clean Σ5(100) twist boundary", "k_mesh": [4, 4, 2], "energy_eV": -698565.9906423743, "stress_GPa": [[2.1605, 0.0, -0.0], [0.0, 2.1605, -0.0], [-0.0, -0.0, -0.3227]], "total_site_moment_bohr_magnetons": 0.0, "start_made_by": "relaxation in the learned potential PET-OMat", "start_angstrom": {"symbols": ["Pd", "Pd", "Pd", "Pd", "Pd", "Pd", "Pd", "Pd", "Pd", "Pd", "Pd", "Pd", "Pd", "Pd", "Pd", "Pd", "Pd", "Pd", "Pd", "Pd", "Pd", "Pd", "Pd", "Pd", "Pd", "Pd", "Pd", "Pd", "Pd", "Pd", "Pd", "Pd", "Pd", "Pd", "Pd", "Pd", "Pd", "Pd", "Pd", "Pd", "Pd", "Pd", "Pd", "Pd", "Pd", "Pd", "Pd", "Pd", "Pd", "Pd", "Pd", "Pd", "Pd", "Pd", "Pd", "Pd", "Pd", "Pd", "Pd", "Pd", "Pd", "Pd", "Pd", "Pd", "Pd", "Pd", "Pd", "Pd", "Pd", "Pd", "Pd", "Pd", "Pd", "Pd", "Pd", "Pd", "Pd", "Pd", "Pd", "Pd", "Pd", "Pd", "Pd", "Pd", "Pd", "Pd", "Pd", "Pd", "Pd", "Pd", "Pd", "Pd", "Pd", "Pd", "Pd", "Pd", "Pd", "Pd", "Pd", "Pd"], "cell": [[8.290332, -2.763444, 0.0], [2.763444, 8.290332, 0.0], [0.0, 0.0, 20.149965]], "positions": [[8.56476, 2.975949, 16.29639], [3.108449, 2.921573, 16.29639], [2.983496, 5.668816, 16.29639], [0.290629, 0.087552, 16.29639], [8.57286, 0.150028, 16.052648], [9.954582, 4.295194, 18.255777], [4.441888, 4.322598, 18.193083], [7.218542, 1.517556, 18.193083], [1.636847, 1.545944, 18.193083], [1.650056, 4.267791, 18.193083], [0.291042, 0.158407, 0.010565], [8.57286, 0.150028, 0.010565], [8.564347, 2.905094, 0.010565], [3.037594, 2.921986, 0.010565], [3.054351, 5.668403, 0.010565], [1.636847, 1.545944, 1.978013], [1.650056, 4.267791, 1.978013], [9.954582, 4.295194, 1.915319], [4.441888, 4.322598, 1.978013], [7.218542, 1.517556, 1.978013], [3.108449, 2.921573, 3.874706], [2.983496, 5.668816, 3.874706], [5.817517, 2.850996, 3.874706], [8.57286, 0.150028, 4.118448], [8.56476, 2.975949, 3.874706], [8.25255, 2.039318, 13.949689], [2.171818, 3.233783, 13.949689], [9.954582, 4.295194, 14.193431], [6.683571, -0.170282, 13.949689], [0.602839, 1.024183, 13.949689], [1.945682, 5.154667, 12.052995], [4.146263, 3.435722, 12.052995], [6.331666, 1.813182, 12.052995], [8.57286, 0.150028, 11.990302], [8.050611, 4.013763, 12.052995], [6.626639, -0.1281, 10.085548], [0.560657, 0.967251, 10.085548], [8.294732, 2.09625, 10.085548], [2.22875, 3.191601, 10.085548], [9.954582, 4.295194, 10.085548], [8.57286, 0.150028, 8.180794], [2.523723, 1.250319, 8.118101], [1.945682, 5.154667, 8.118101], [4.146263, 3.435722, 8.118101], [6.331666, 1.813182, 8.118101], [2.171818, 3.233783, 6.221407], [9.954582, 4.295194, 5.977665], [6.683571, -0.170282, 6.221407], [0.602839, 1.024183, 6.221407], [8.25255, 2.039318, 6.221407], [3.037872, 0.212505, 16.29639], [8.635337, 5.685017, 16.29639], [5.74694, 0.141928, 16.29639], [5.817517, 2.850996, 16.29639], [5.809416, 5.676916, 16.052648], [4.427694, 1.53175, 18.255777], [7.205332, -1.20429, 18.193083], [4.455098, 7.044445, 18.193083], [7.163735, 4.309388, 18.193083], [4.4135, -1.259097, 18.193083], [5.81793, 2.921851, 0.010565], [5.809416, 5.676916, 0.010565], [3.037459, 0.14165, 0.010565], [8.564482, 5.68543, 0.010565], [5.817795, 0.141515, 0.010565], [7.163735, 4.309388, 1.978013], [4.4135, -1.259097, 1.978013], [4.427694, 1.53175, 1.915319], [7.205332, -1.20429, 1.978013], [4.455098, 7.044445, 1.978013], [8.635337, 5.685017, 3.874706], [5.74694, 0.141928, 3.874706], [0.290629, 0.087552, 3.874706], [5.809416, 5.676916, 4.118448], [3.037872, 0.212505, 3.874706], [2.725662, -0.724126, 13.949689], [7.698706, 5.997227, 13.949689], [4.427694, 1.53175, 14.193431], [3.920127, 5.356606, 13.949689], [6.129727, 3.787627, 13.949689], [4.709126, -0.372221, 12.052995], [6.909707, -2.091166, 12.052995], [3.568222, 7.34007, 12.052995], [5.809416, 5.676916, 11.990302], [2.523723, 1.250319, 12.052995], [3.863195, 5.398788, 10.085548], [6.087545, 3.730695, 10.085548], [2.767844, -0.667194, 10.085548], [7.755638, 5.955045, 10.085548], [4.427694, 1.53175, 10.085548], [5.809416, 5.676916, 8.180794], [8.050611, 4.013763, 8.118101], [4.709126, -0.372221, 8.118101], [6.909707, -2.091166, 8.118101], [3.568222, 7.34007, 8.118101], [7.698706, 5.997227, 6.221407], [4.427694, 1.53175, 5.977665], [3.920127, 5.356606, 6.221407], [6.129727, 3.787627, 6.221407], [2.725662, -0.724126, 6.221407]]}, "relaxed_by_dft_angstrom": {"symbols": ["Pd", "Pd", "Pd", "Pd", "Pd", "Pd", "Pd", "Pd", "Pd", "Pd", "Pd", "Pd", "Pd", "Pd", "Pd", "Pd", "Pd", "Pd", "Pd", "Pd", "Pd", "Pd", "Pd", "Pd", "Pd", "Pd", "Pd", "Pd", "Pd", "Pd", "Pd", "Pd", "Pd", "Pd", "Pd", "Pd", "Pd", "Pd", "Pd", "Pd", "Pd", "Pd", "Pd", "Pd", "Pd", "Pd", "Pd", "Pd", "Pd", "Pd", "Pd", "Pd", "Pd", "Pd", "Pd", "Pd", "Pd", "Pd", "Pd", "Pd", "Pd", "Pd", "Pd", "Pd", "Pd", "Pd", "Pd", "Pd", "Pd", "Pd", "Pd", "Pd", "Pd", "Pd", "Pd", "Pd", "Pd", "Pd", "Pd", "Pd", "Pd", "Pd", "Pd", "Pd", "Pd", "Pd", "Pd", "Pd", "Pd", "Pd", "Pd", "Pd", "Pd", "Pd", "Pd", "Pd", "Pd", "Pd", "Pd", "Pd"], "cell": [[8.290332, -2.763444, 0.0], [2.763444, 8.290332, 0.0], [0.0, 0.0, 20.149965]], "positions": [[8.561936, 2.984952, 16.293233], [3.117452, 2.924397, 16.293233], [2.974493, 5.665992, 16.293233], [0.293453, 0.078549, 16.293233], [8.57286, 0.150028, 16.050389], [9.954582, 4.295194, 18.257148], [4.439693, 4.324836, 18.194437], [7.22078, 1.519752, 18.194437], [1.634609, 1.543749, 18.194437], [1.652252, 4.265553, 18.194437], [0.287101, 0.160391, 0.010565], [8.57286, 0.150028, 0.010565], [8.568288, 2.90311, 0.010565], [3.03561, 2.918045, 0.010565], [3.056334, 5.672344, 0.010565], [1.634609, 1.543749, 1.976659], [1.652252, 4.265553, 1.976659], [9.954582, 4.295194, 1.913948], [4.439693, 4.324836, 1.976659], [7.22078, 1.519752, 1.976659], [3.117452, 2.924397, 3.877863], [2.974493, 5.665992, 3.877863], [5.820341, 2.841993, 3.877863], [8.57286, 0.150028, 4.120707], [8.561936, 2.984952, 3.877863], [8.244889, 2.03381, 13.952845], [2.16631, 3.241444, 13.952845], [9.954582, 4.295194, 14.19569], [6.689079, -0.177943, 13.952845], [0.6105, 1.029691, 13.952845], [1.948781, 5.15514, 12.051642], [4.143164, 3.435249, 12.051642], [6.331193, 1.816281, 12.051642], [8.57286, 0.150028, 11.988931], [8.051084, 4.010664, 12.051642], [6.627417, -0.123757, 10.085548], [0.556313, 0.968029, 10.085548], [8.299075, 2.095472, 10.085548], [2.227972, 3.187257, 10.085548], [9.954582, 4.295194, 10.085548], [8.57286, 0.150028, 8.182165], [2.524196, 1.24722, 8.119454], [1.948781, 5.15514, 8.119454], [4.143164, 3.435249, 8.119454], [6.331193, 1.816281, 8.119454], [2.16631, 3.241444, 6.21825], [9.954582, 4.295194, 5.975406], [6.689079, -0.177943, 6.21825], [0.6105, 1.029691, 6.21825], [8.244889, 2.03381, 6.21825], [3.035048, 0.221508, 16.293233], [8.64434, 5.687841, 16.293233], [5.737937, 0.139104, 16.293233], [5.820341, 2.841993, 16.293233], [5.809416, 5.676916, 16.050389], [4.427694, 1.53175, 18.257148], [7.203137, -1.202052, 18.194437], [4.457336, 7.04664, 18.194437], [7.161497, 4.307193, 18.194437], [4.415696, -1.261335, 18.194437], [5.813989, 2.923835, 0.010565], [5.809416, 5.676916, 0.010565], [3.0414, 0.139666, 0.010565], [8.562498, 5.681489, 0.010565], [5.819778, 0.145456, 0.010565], [7.161497, 4.307193, 1.976659], [4.415696, -1.261335, 1.976659], [4.427694, 1.53175, 1.913948], [7.203137, -1.202052, 1.976659], [4.457336, 7.04664, 1.976659], [8.64434, 5.687841, 3.877863], [5.737937, 0.139104, 3.877863], [0.293453, 0.078549, 3.877863], [5.809416, 5.676916, 4.120707], [3.035048, 0.221508, 3.877863], [2.718001, -0.729634, 13.952845], [7.693198, 6.004888, 13.952845], [4.427694, 1.53175, 14.19569], [3.925635, 5.348945, 13.952845], [6.137388, 3.793135, 13.952845], [4.712225, -0.371748, 12.051642], [6.906608, -2.091639, 12.051642], [3.567749, 7.343169, 12.051642], [5.809416, 5.676916, 11.988931], [2.524196, 1.24722, 12.051642], [3.863973, 5.403131, 10.085548], [6.083201, 3.731473, 10.085548], [2.772187, -0.667972, 10.085548], [7.75486, 5.950701, 10.085548], [4.427694, 1.53175, 10.085548], [5.809416, 5.676916, 8.182165], [8.051084, 4.010664, 8.119454], [4.712225, -0.371748, 8.119454], [6.906608, -2.091639, 8.119454], [3.567749, 7.343169, 8.119454], [7.693198, 6.004888, 6.21825], [4.427694, 1.53175, 5.975406], [3.925635, 5.348945, 6.21825], [6.137388, 3.793135, 6.21825], [2.718001, -0.729634, 6.21825]]}}, {"cell": "Σ5(100) twist boundary with one Au", "site": "in place of one Pd, 0.0 Å from site 2, 12 neighbours at 2.85–2.89 Å and the next at 3.85", "energy_from_the_grain_eV": -0.196, "k_mesh": [4, 4, 2], "energy_eV": -704744.1431588683, "stress_GPa": [[1.9147, 0.0, -0.0], [0.0, 1.9147, -0.0], [-0.0, -0.0, -0.5403]], "total_site_moment_bohr_magnetons": 0.0, "start_made_by": "relaxation in the learned potential PET-OMat", "start_angstrom": {"symbols": ["Pd", "Pd", "Pd", "Pd", "Pd", "Pd", "Pd", "Pd", "Pd", "Pd", "Pd", "Pd", "Pd", "Pd", "Pd", "Pd", "Pd", "Pd", "Pd", "Pd", "Pd", "Pd", "Pd", "Pd", "Pd", "Pd", "Pd", "Pd", "Pd", "Pd", "Pd", "Pd", "Pd", "Pd", "Pd", "Pd", "Pd", "Pd", "Pd", "Pd", "Pd", "Pd", "Pd", "Pd", "Pd", "Pd", "Pd", "Pd", "Pd", "Pd", "Pd", "Pd", "Pd", "Pd", "Pd", "Pd", "Pd", "Pd", "Pd", "Pd", "Pd", "Pd", "Pd", "Pd", "Pd", "Pd", "Pd", "Pd", "Pd", "Pd", "Pd", "Pd", "Pd", "Pd", "Pd", "Pd", "Pd", "Au", "Pd", "Pd", "Pd", "Pd", "Pd", "Pd", "Pd", "Pd", "Pd", "Pd", "Pd", "Pd", "Pd", "Pd", "Pd", "Pd", "Pd", "Pd", "Pd", "Pd", "Pd", "Pd"], "cell": [[8.290332, -2.763444, 0.0], [2.763444, 8.290332, 0.0], [0.0, 0.0, 20.149965]], "positions": [[8.563358, 2.987925, 16.302109], [3.110495, 2.92914, 16.305625], [2.975705, 5.670166, 16.302109], [0.293465, 0.082513, 16.302109], [8.573577, 0.153497, 16.060855], [9.955299, 4.298663, 18.266342], [4.439341, 4.328587, 18.204703], [7.22178, 1.524289, 18.204703], [1.635043, 1.546149, 18.204703], [1.651272, 4.270507, 18.205704], [0.287869, 0.163389, 0.019689], [8.573577, 0.153497, 0.019504], [8.568954, 2.907049, 0.019689], [3.035834, 2.921942, 0.019324], [3.056581, 5.675762, 0.019689], [1.635472, 1.547547, 1.983641], [1.652948, 4.269053, 1.98359], [9.955299, 4.298663, 1.921132], [4.44074, 4.328158, 1.983641], [7.221351, 1.522891, 1.983641], [3.119154, 2.928569, 3.882817], [2.975111, 5.669502, 3.882306], [5.821761, 2.844477, 3.882817], [8.573577, 0.153497, 4.125801], [8.562694, 2.988519, 3.882306], [8.240108, 2.049217, 13.95653], [2.144054, 3.258009, 13.960086], [9.955299, 4.298663, 14.200394], [6.712768, -0.187571, 13.960086], [0.616715, 1.021221, 13.95653], [1.943175, 5.159708, 12.048916], [4.139583, 3.445508, 12.049612], [6.3387, 1.824047, 12.049612], [8.573577, 0.153497, 11.98881], [8.0529, 4.020455, 12.048916], [6.630105, -0.120356, 10.084262], [0.556956, 0.970373, 10.083341], [8.299866, 2.100065, 10.083341], [2.226718, 3.190793, 10.084262], [9.955299, 4.298663, 10.082825], [8.573577, 0.153497, 8.182724], [2.525371, 1.250121, 8.121414], [1.949241, 5.15896, 8.119125], [4.143313, 3.43826, 8.121414], [6.331452, 1.820317, 8.121414], [2.166648, 3.244632, 6.221155], [9.955299, 4.298663, 5.977165], [6.690175, -0.174194, 6.221155], [0.612047, 1.033315, 6.220732], [8.244776, 2.037123, 6.220732], [3.03449, 0.217302, 16.305625], [8.644562, 5.690604, 16.302109], [5.746328, 0.141298, 16.305625], [5.822333, 2.853136, 16.305625], [5.810133, 5.680385, 16.060855], [4.428411, 1.535219, 18.269661], [7.205551, -1.200069, 18.205704], [4.456567, 7.048411, 18.205704], [7.1637, 4.312359, 18.205704], [4.417482, -1.258149, 18.204703], [5.815134, 2.927796, 0.019324], [5.810133, 5.680385, 0.019504], [3.041689, 0.142642, 0.019324], [8.563685, 5.685008, 0.019689], [5.820987, 0.148496, 0.019324], [7.162245, 4.310682, 1.98359], [4.416083, -1.25772, 1.983641], [4.428411, 1.535219, 1.920702], [7.203875, -1.198615, 1.98359], [4.458022, 7.050088, 1.98359], [8.645156, 5.691268, 3.882306], [5.737669, 0.141869, 3.882817], [0.294129, 0.081919, 3.882306], [5.810133, 5.680385, 4.125801], [3.035062, 0.225961, 3.882817], [2.705622, -0.749138, 13.960086], [7.705853, 6.013855, 13.95653], [4.428411, 1.535219, 14.20164], [3.914414, 5.346915, 13.95653], [6.151201, 3.819576, 13.960086], [4.717239, -0.37507, 12.049612], [6.913648, -2.08927, 12.048916], [3.567367, 7.340315, 12.048916], [5.810133, 5.680385, 11.98881], [2.518123, 1.246391, 12.049612], [3.863565, 5.406673, 10.083341], [6.083986, 3.736912, 10.084262], [2.772836, -0.666474, 10.084262], [7.756702, 5.954096, 10.083341], [4.428411, 1.535219, 10.08601], [5.810133, 5.680385, 8.182724], [8.052152, 4.014389, 8.119125], [4.71351, -0.367822, 8.121414], [6.907582, -2.088522, 8.119125], [3.568115, 7.346381, 8.119125], [7.693759, 6.009186, 6.220732], [4.428411, 1.535219, 5.979184], [3.926508, 5.351584, 6.220732], [6.137824, 3.796983, 6.221155], [2.718999, -0.726544, 6.221155]]}, "relaxed_by_dft_angstrom": {"symbols": ["Pd", "Pd", "Pd", "Pd", "Pd", "Pd", "Pd", "Pd", "Pd", "Pd", "Pd", "Pd", "Pd", "Pd", "Pd", "Pd", "Pd", "Pd", "Pd", "Pd", "Pd", "Pd", "Pd", "Pd", "Pd", "Pd", "Pd", "Pd", "Pd", "Pd", "Pd", "Pd", "Pd", "Pd", "Pd", "Pd", "Pd", "Pd", "Pd", "Pd", "Pd", "Pd", "Pd", "Pd", "Pd", "Pd", "Pd", "Pd", "Pd", "Pd", "Pd", "Pd", "Pd", "Pd", "Pd", "Pd", "Pd", "Pd", "Pd", "Pd", "Pd", "Pd", "Pd", "Pd", "Pd", "Pd", "Pd", "Pd", "Pd", "Pd", "Pd", "Pd", "Pd", "Pd", "Pd", "Pd", "Pd", "Au", "Pd", "Pd", "Pd", "Pd", "Pd", "Pd", "Pd", "Pd", "Pd", "Pd", "Pd", "Pd", "Pd", "Pd", "Pd", "Pd", "Pd", "Pd", "Pd", "Pd", "Pd", "Pd"], "cell": [[8.290332, -2.763444, 0.0], [2.763444, 8.290332, 0.0], [0.0, 0.0, 20.149965]], "positions": [[8.563358, 2.987925, 16.302109], [3.110495, 2.92914, 16.305625], [2.975705, 5.670166, 16.302109], [0.293465, 0.082513, 16.302109], [8.573577, 0.153497, 16.060855], [9.955299, 4.298663, 18.266342], [4.439341, 4.328587, 18.204703], [7.22178, 1.524289, 18.204703], [1.635043, 1.546149, 18.204703], [1.651272, 4.270507, 18.205704], [0.287869, 0.163389, 0.019689], [8.573577, 0.153497, 0.019504], [8.568954, 2.907049, 0.019689], [3.035835, 2.921942, 0.019324], [3.056581, 5.675762, 0.019689], [1.635472, 1.547547, 1.983641], [1.652948, 4.269053, 1.98359], [9.955299, 4.298663, 1.921132], [4.44074, 4.328158, 1.983641], [7.221351, 1.522891, 1.983641], [3.119154, 2.928569, 3.882817], [2.975111, 5.669502, 3.882306], [5.821761, 2.844477, 3.882817], [8.573577, 0.153497, 4.125801], [8.562694, 2.988519, 3.882306], [8.240108, 2.049217, 13.95653], [2.144054, 3.258009, 13.960086], [9.955299, 4.298663, 14.200394], [6.712768, -0.187571, 13.960086], [0.616715, 1.021221, 13.95653], [1.943175, 5.159708, 12.048916], [4.139583, 3.445508, 12.049612], [6.3387, 1.824047, 12.049612], [8.573577, 0.153497, 11.98881], [8.0529, 4.020455, 12.048916], [6.630105, -0.120356, 10.084262], [0.556957, 0.970373, 10.083341], [8.299866, 2.100065, 10.083341], [2.226718, 3.190794, 10.084262], [9.955299, 4.298663, 10.082825], [8.573577, 0.153497, 8.182724], [2.525371, 1.250121, 8.121414], [1.949241, 5.15896, 8.119125], [4.143313, 3.43826, 8.121414], [6.331452, 1.820317, 8.121414], [2.166648, 3.244632, 6.221155], [9.955299, 4.298663, 5.977165], [6.690175, -0.174194, 6.221155], [0.612047, 1.033315, 6.220732], [8.244776, 2.037123, 6.220732], [3.03449, 0.217302, 16.305625], [8.644562, 5.690604, 16.302109], [5.746328, 0.141298, 16.305625], [5.822333, 2.853136, 16.305625], [5.810133, 5.680385, 16.060855], [4.428411, 1.535219, 18.269661], [7.205551, -1.200069, 18.205704], [4.456567, 7.048411, 18.205704], [7.1637, 4.312359, 18.205704], [4.417482, -1.258149, 18.204703], [5.815134, 2.927796, 0.019324], [5.810133, 5.680385, 0.019504], [3.041689, 0.142642, 0.019324], [8.563685, 5.685008, 0.019689], [5.820988, 0.148496, 0.019324], [7.162245, 4.310682, 1.98359], [4.416083, -1.25772, 1.983641], [4.428411, 1.535219, 1.920702], [7.203875, -1.198615, 1.98359], [4.458022, 7.050088, 1.98359], [8.645156, 5.691268, 3.882306], [5.737669, 0.141869, 3.882817], [0.294129, 0.081919, 3.882306], [5.810133, 5.680385, 4.125801], [3.035062, 0.225961, 3.882817], [2.705622, -0.749138, 13.960086], [7.705853, 6.013855, 13.95653], [4.428411, 1.535219, 14.20164], [3.914414, 5.346915, 13.95653], [6.151201, 3.819576, 13.960086], [4.717239, -0.37507, 12.049612], [6.913648, -2.08927, 12.048916], [3.567367, 7.340315, 12.048916], [5.810133, 5.680385, 11.98881], [2.518123, 1.246391, 12.049612], [3.863565, 5.406674, 10.083341], [6.083986, 3.736912, 10.084262], [2.772837, -0.666474, 10.084262], [7.756702, 5.954096, 10.083341], [4.428411, 1.535219, 10.08601], [5.810133, 5.680385, 8.182724], [8.052152, 4.014389, 8.119125], [4.71351, -0.367822, 8.121414], [6.907582, -2.088522, 8.119125], [3.568115, 7.346381, 8.119125], [7.693759, 6.009186, 6.220732], [4.428411, 1.535219, 5.979184], [3.926508, 5.351584, 6.220732], [6.137824, 3.796982, 6.221155], [2.718999, -0.726545, 6.221155]]}}, {"cell": "Σ5(100) twist boundary with one Au", "site": "in place of one Pd, 0.1 Å from site 1, with like sites only 2.55 Å apart, 10 neighbours at 2.59–2.89 Å and the next at 3.41", "energy_from_the_grain_eV": -0.065, "k_mesh": [4, 4, 2], "energy_eV": -704744.0113070704, "stress_GPa": [[1.8798, 0.0154, -0.1116], [0.0154, 1.8762, -0.0109], [-0.1116, -0.0109, -0.6304]], "total_site_moment_bohr_magnetons": 0.0, "start_made_by": "relaxation in the learned potential PET-OMat", "start_angstrom": {"symbols": ["Pd", "Pd", "Pd", "Pd", "Pd", "Pd", "Pd", "Pd", "Pd", "Pd", "Pd", "Pd", "Pd", "Pd", "Pd", "Pd", "Pd", "Pd", "Pd", "Pd", "Pd", "Pd", "Pd", "Pd", "Pd", "Pd", "Pd", "Pd", "Pd", "Pd", "Pd", "Pd", "Pd", "Pd", "Pd", "Pd", "Pd", "Pd", "Pd", "Pd", "Pd", "Pd", "Pd", "Pd", "Pd", "Pd", "Pd", "Pd", "Pd", "Pd", "Pd", "Au", "Pd", "Pd", "Pd", "Pd", "Pd", "Pd", "Pd", "Pd", "Pd", "Pd", "Pd", "Pd", "Pd", "Pd", "Pd", "Pd", "Pd", "Pd", "Pd", "Pd", "Pd", "Pd", "Pd", "Pd", "Pd", "Pd", "Pd", "Pd", "Pd", "Pd", "Pd", "Pd", "Pd", "Pd", "Pd", "Pd", "Pd", "Pd", "Pd", "Pd", "Pd", "Pd", "Pd", "Pd", "Pd", "Pd", "Pd", "Pd"], "cell": [[8.290332, -2.763444, 0.0], [2.763444, 8.290332, 0.0], [0.0, 0.0, 20.149965]], "positions": [[8.58745, 2.957924, 16.304095], [3.137279, 2.931121, 16.295815], [2.993931, 5.664213, 16.303575], [0.368831, 0.064792, 16.290475], [8.589238, 0.139437, 16.056788], [9.987734, 4.295145, 18.271565], [4.461347, 4.331869, 18.208786], [7.244357, 1.533349, 18.214758], [1.665202, 1.545803, 18.204841], [1.676292, 4.264351, 18.208916], [0.313097, 0.165853, 0.023405], [8.599462, 0.157227, 0.027047], [8.592091, 2.911548, 0.022827], [3.057611, 2.924813, 0.025607], [3.08164, 5.67585, 0.026061], [1.655299, 1.551087, 1.990933], [1.672442, 4.271865, 1.988719], [9.974338, 4.303234, 1.924124], [4.461032, 4.331321, 1.988758], [7.241624, 1.528365, 1.985284], [3.135258, 2.934374, 3.891251], [2.990808, 5.674536, 3.881019], [5.840621, 2.847789, 3.886219], [8.581063, 0.154859, 4.12849], [8.581059, 2.992193, 3.884984], [8.21956, 2.027515, 13.959202], [2.149973, 3.238222, 13.959514], [9.943851, 4.280438, 14.183142], [6.657803, -0.185409, 13.954716], [0.576198, 1.034318, 13.946133], [1.927643, 5.14969, 12.052411], [4.119293, 3.431598, 12.048198], [6.310644, 1.811006, 12.048933], [8.550354, 0.150886, 11.990835], [8.028132, 4.001775, 12.045726], [6.605234, -0.123416, 10.084515], [0.533536, 0.969836, 10.086092], [8.279226, 2.093222, 10.085251], [2.205627, 3.186318, 10.085926], [9.932873, 4.293579, 10.08588], [8.554066, 0.151834, 8.18395], [2.504638, 1.247965, 8.119981], [1.92814, 5.155448, 8.119669], [4.122112, 3.434195, 8.122499], [6.312035, 1.815407, 8.121873], [2.149682, 3.241886, 6.220803], [9.944494, 4.296747, 5.980976], [6.671968, -0.178909, 6.225554], [0.589112, 1.033826, 6.226871], [8.223063, 2.03626, 6.217984], [3.08042, 0.226492, 16.300681], [8.680995, 5.711456, 16.261234], [5.769453, 0.196524, 16.311845], [5.841711, 2.869338, 16.301061], [5.803308, 5.685914, 16.04556], [4.450636, 1.546997, 18.273631], [7.242849, -1.191268, 18.21004], [4.487878, 7.049885, 18.21032], [7.184338, 4.317167, 18.205168], [4.442262, -1.246649, 18.209682], [5.835582, 2.933182, 0.027098], [5.835164, 5.684691, 0.024389], [3.064574, 0.1493, 0.026215], [8.588739, 5.689391, 0.022504], [5.844262, 0.15448, 0.023197], [7.18361, 4.316676, 1.988674], [4.438091, -1.25434, 1.985938], [4.446908, 1.540599, 1.925736], [7.224976, -1.196262, 1.986767], [4.478917, 7.053808, 1.986125], [8.662631, 5.699958, 3.891504], [5.756137, 0.14967, 3.87994], [0.313866, 0.08149, 3.886837], [5.818819, 5.683022, 4.128294], [3.055932, 0.226937, 3.884813], [2.682895, -0.71906, 13.961101], [7.645727, 5.999134, 13.903876], [4.414446, 1.535774, 14.195099], [3.907701, 5.345721, 13.950162], [6.10984, 3.785102, 13.943041], [4.680877, -0.365051, 12.045212], [6.880939, -2.09071, 12.04468], [3.543864, 7.343303, 12.048812], [5.773911, 5.676823, 11.976776], [2.498392, 1.249202, 12.053196], [3.839682, 5.401566, 10.082541], [6.061625, 3.728274, 10.083738], [2.746999, -0.664968, 10.083158], [7.73073, 5.95057, 10.086623], [4.404392, 1.531476, 10.084761], [5.79005, 5.678494, 8.185528], [8.032591, 4.010175, 8.121885], [4.690388, -0.371277, 8.120596], [6.884546, -2.091452, 8.124198], [3.547318, 7.344262, 8.121972], [7.675996, 6.004159, 6.222202], [4.417899, 1.533373, 5.979867], [3.910176, 5.349066, 6.225656], [6.117016, 3.796689, 6.227687], [2.696043, -0.726605, 6.21857]]}, "relaxed_by_dft_angstrom": {"symbols": ["Pd", "Pd", "Pd", "Pd", "Pd", "Pd", "Pd", "Pd", "Pd", "Pd", "Pd", "Pd", "Pd", "Pd", "Pd", "Pd", "Pd", "Pd", "Pd", "Pd", "Pd", "Pd", "Pd", "Pd", "Pd", "Pd", "Pd", "Pd", "Pd", "Pd", "Pd", "Pd", "Pd", "Pd", "Pd", "Pd", "Pd", "Pd", "Pd", "Pd", "Pd", "Pd", "Pd", "Pd", "Pd", "Pd", "Pd", "Pd", "Pd", "Pd", "Pd", "Au", "Pd", "Pd", "Pd", "Pd", "Pd", "Pd", "Pd", "Pd", "Pd", "Pd", "Pd", "Pd", "Pd", "Pd", "Pd", "Pd", "Pd", "Pd", "Pd", "Pd", "Pd", "Pd", "Pd", "Pd", "Pd", "Pd", "Pd", "Pd", "Pd", "Pd", "Pd", "Pd", "Pd", "Pd", "Pd", "Pd", "Pd", "Pd", "Pd", "Pd", "Pd", "Pd", "Pd", "Pd", "Pd", "Pd", "Pd", "Pd"], "cell": [[8.290332, -2.763444, 0.0], [2.763444, 8.290332, 0.0], [0.0, 0.0, 20.149965]], "positions": [[8.58745, 2.957924, 16.304095], [3.137279, 2.931121, 16.295815], [2.993931, 5.664213, 16.303575], [0.368831, 0.064792, 16.290475], [8.589238, 0.139437, 16.056788], [9.987734, 4.295145, 18.271565], [4.461347, 4.331869, 18.208786], [7.244357, 1.533349, 18.214758], [1.665202, 1.545803, 18.204841], [1.676292, 4.264351, 18.208916], [0.313097, 0.165853, 0.023405], [8.599462, 0.157227, 0.027047], [8.592091, 2.911548, 0.022827], [3.057611, 2.924813, 0.025607], [3.08164, 5.67585, 0.026061], [1.655299, 1.551087, 1.990933], [1.672442, 4.271865, 1.988719], [9.974338, 4.303234, 1.924124], [4.461032, 4.331321, 1.988758], [7.241624, 1.528365, 1.985284], [3.135258, 2.934374, 3.891251], [2.990808, 5.674536, 3.881019], [5.840621, 2.847789, 3.886219], [8.581063, 0.154859, 4.12849], [8.581059, 2.992193, 3.884984], [8.21956, 2.027515, 13.959202], [2.149973, 3.238222, 13.959514], [9.943851, 4.280438, 14.183142], [6.657803, -0.185409, 13.954716], [0.576198, 1.034318, 13.946133], [1.927643, 5.14969, 12.052411], [4.119293, 3.431598, 12.048198], [6.310644, 1.811006, 12.048933], [8.550354, 0.150886, 11.990835], [8.028132, 4.001775, 12.045726], [6.605234, -0.123416, 10.084515], [0.533536, 0.969836, 10.086092], [8.279226, 2.093222, 10.085251], [2.205627, 3.186318, 10.085926], [9.932873, 4.293579, 10.08588], [8.554066, 0.151834, 8.18395], [2.504638, 1.247965, 8.119981], [1.92814, 5.155448, 8.119669], [4.122112, 3.434195, 8.122499], [6.312035, 1.815407, 8.121873], [2.149682, 3.241886, 6.220803], [9.944494, 4.296747, 5.980976], [6.671968, -0.178909, 6.225554], [0.589112, 1.033826, 6.226871], [8.223063, 2.03626, 6.217984], [3.08042, 0.226492, 16.300681], [8.680995, 5.711456, 16.261234], [5.769453, 0.196524, 16.311845], [5.841711, 2.869338, 16.301061], [5.803308, 5.685914, 16.04556], [4.450636, 1.546997, 18.273631], [7.242849, -1.191268, 18.21004], [4.487878, 7.049885, 18.21032], [7.184338, 4.317167, 18.205168], [4.442262, -1.246649, 18.209682], [5.835582, 2.933182, 0.027098], [5.835164, 5.684691, 0.024389], [3.064574, 0.1493, 0.026215], [8.588739, 5.689391, 0.022504], [5.844262, 0.15448, 0.023197], [7.18361, 4.316676, 1.988674], [4.438091, -1.25434, 1.985938], [4.446908, 1.540599, 1.925736], [7.224976, -1.196262, 1.986767], [4.478917, 7.053808, 1.986125], [8.662631, 5.699958, 3.891504], [5.756137, 0.14967, 3.87994], [0.313866, 0.08149, 3.886837], [5.818819, 5.683022, 4.128294], [3.055932, 0.226937, 3.884813], [2.682895, -0.71906, 13.961101], [7.645727, 5.999134, 13.903876], [4.414446, 1.535774, 14.195099], [3.907701, 5.345721, 13.950162], [6.10984, 3.785102, 13.943041], [4.680877, -0.365051, 12.045212], [6.880939, -2.09071, 12.04468], [3.543864, 7.343303, 12.048812], [5.773911, 5.676823, 11.976776], [2.498392, 1.249202, 12.053196], [3.839682, 5.401566, 10.082541], [6.061625, 3.728274, 10.083738], [2.746999, -0.664968, 10.083158], [7.73073, 5.95057, 10.086623], [4.404392, 1.531476, 10.084761], [5.79005, 5.678494, 8.185528], [8.032591, 4.010175, 8.121885], [4.690388, -0.371277, 8.120596], [6.884546, -2.091452, 8.124198], [3.547318, 7.344262, 8.121972], [7.675996, 6.004159, 6.222202], [4.417899, 1.533373, 5.979867], [3.910176, 5.349066, 6.225656], [6.117016, 3.796689, 6.227687], [2.696043, -0.726605, 6.21857]]}}, {"cell": "Σ5(100) twist boundary with one Au", "site": "in place of one Pd, 0.0 Å from site 3, with like sites only 2.72 Å apart, 12 neighbours at 2.73–2.89 Å and the next at 3.84", "energy_from_the_grain_eV": -0.037, "k_mesh": [4, 4, 2], "energy_eV": -704743.983573864, "stress_GPa": [[1.8597, -0.0029, -0.0278], [-0.0029, 1.8842, -0.0201], [-0.0278, -0.0201, -0.6234]], "total_site_moment_bohr_magnetons": 0.0, "start_made_by": "relaxation in the learned potential PET-OMat", "start_angstrom": {"symbols": ["Pd", "Pd", "Pd", "Pd", "Pd", "Pd", "Pd", "Pd", "Pd", "Pd", "Pd", "Pd", "Pd", "Pd", "Pd", "Pd", "Pd", "Pd", "Pd", "Pd", "Pd", "Pd", "Pd", "Pd", "Pd", "Pd", "Pd", "Pd", "Pd", "Pd", "Pd", "Pd", "Pd", "Pd", "Pd", "Pd", "Pd", "Pd", "Pd", "Pd", "Pd", "Pd", "Pd", "Pd", "Pd", "Pd", "Pd", "Pd", "Pd", "Pd", "Pd", "Pd", "Pd", "Pd", "Pd", "Pd", "Pd", "Pd", "Pd", "Pd", "Pd", "Pd", "Pd", "Pd", "Pd", "Pd", "Pd", "Pd", "Pd", "Pd", "Pd", "Pd", "Pd", "Pd", "Pd", "Pd", "Pd", "Pd", "Pd", "Pd", "Au", "Pd", "Pd", "Pd", "Pd", "Pd", "Pd", "Pd", "Pd", "Pd", "Pd", "Pd", "Pd", "Pd", "Pd", "Pd", "Pd", "Pd", "Pd", "Pd"], "cell": [[8.290332, -2.763444, 0.0], [2.763444, 8.290332, 0.0], [0.0, 0.0, 20.149965]], "positions": [[8.57082, 2.987712, 16.304786], [3.123164, 2.929693, 16.302582], [2.982075, 5.66942, 16.304349], [0.304384, 0.080219, 16.302692], [8.582058, 0.154115, 16.06733], [9.963754, 4.296985, 18.267874], [4.447149, 4.326468, 18.203978], [7.228592, 1.522775, 18.204784], [1.642428, 1.546118, 18.204238], [1.660325, 4.267813, 18.205195], [0.29456, 0.162451, 0.018278], [8.579531, 0.151792, 0.018337], [8.575358, 2.905177, 0.018095], [3.042854, 2.919866, 0.018227], [3.06349, 5.673813, 0.018629], [1.640629, 1.545372, 1.981966], [1.657656, 4.266589, 1.980754], [9.960496, 4.297843, 1.91836], [4.446447, 4.325907, 1.982371], [7.225553, 1.520991, 1.980885], [3.122478, 2.926674, 3.880056], [2.978646, 5.667399, 3.877511], [5.826375, 2.841242, 3.881541], [8.574189, 0.154411, 4.123112], [8.567802, 2.987136, 3.877382], [8.24296, 2.044377, 13.963435], [2.156216, 3.245136, 13.964196], [9.958106, 4.295942, 14.206693], [6.708998, -0.173301, 13.97711], [0.606846, 1.0306, 13.962167], [1.94279, 5.157209, 12.05437], [4.13096, 3.434416, 12.054416], [6.340288, 1.837454, 12.053427], [8.56394, 0.160493, 11.993422], [8.053878, 4.018981, 12.056679], [6.633289, -0.114701, 10.072558], [0.549571, 0.974087, 10.082643], [8.296509, 2.105456, 10.082635], [2.218024, 3.193612, 10.083819], [9.953268, 4.299786, 10.08432], [8.573464, 0.158367, 8.175536], [2.517861, 1.254112, 8.1164], [1.94405, 5.161632, 8.115933], [4.135821, 3.44462, 8.112929], [6.326741, 1.826097, 8.11736], [2.16101, 3.249904, 6.213641], [9.951293, 4.300834, 5.972706], [6.685503, -0.167943, 6.221217], [0.604764, 1.037931, 6.216756], [8.238385, 2.042595, 6.215556], [3.045293, 0.223424, 16.307772], [8.657177, 5.692279, 16.310865], [5.743777, 0.143047, 16.307413], [5.829386, 2.844314, 16.30258], [5.813657, 5.675422, 16.063583], [4.434941, 1.53559, 18.266632], [7.212479, -1.199624, 18.205534], [4.46522, 7.047927, 18.204714], [7.168927, 4.308862, 18.204355], [4.422791, -1.259976, 18.20531], [5.820931, 2.925602, 0.018199], [5.816286, 5.678015, 0.018472], [3.048303, 0.141449, 0.017481], [8.569527, 5.683424, 0.017954], [5.826366, 0.147181, 0.017823], [7.167171, 4.308684, 1.981772], [4.421297, -1.260037, 1.981132], [4.433406, 1.533202, 1.919168], [7.209113, -1.200429, 1.981908], [4.463085, 7.048096, 1.981329], [8.648523, 5.689581, 3.880802], [5.741209, 0.139005, 3.879915], [0.298908, 0.079571, 3.880172], [5.811474, 5.680199, 4.123036], [3.040133, 0.223638, 3.880046], [2.685494, -0.738961, 13.979901], [7.689528, 5.984009, 13.97826], [4.419335, 1.54544, 14.218129], [3.915516, 5.339306, 13.96025], [6.128196, 3.791722, 13.958693], [4.701673, -0.361786, 12.070327], [6.9141, -2.093409, 12.05911], [3.565207, 7.338233, 12.054131], [5.7983, 5.665976, 11.993429], [2.495757, 1.258741, 12.055557], [3.857545, 5.403063, 10.083501], [6.079565, 3.737231, 10.0828], [2.754762, -0.667231, 10.074432], [7.75391, 5.948434, 10.078053], [4.417912, 1.548876, 10.074935], [5.805423, 5.681241, 8.179606], [8.049601, 4.015503, 8.113412], [4.706462, -0.363761, 8.116742], [6.902547, -2.085712, 8.116263], [3.558661, 7.348091, 8.114236], [7.689648, 6.014791, 6.216818], [4.424244, 1.538136, 5.975949], [3.92185, 5.357186, 6.217555], [6.132968, 3.802821, 6.216925], [2.711524, -0.722388, 6.21896]]}, "relaxed_by_dft_angstrom": {"symbols": ["Pd", "Pd", "Pd", "Pd", "Pd", "Pd", "Pd", "Pd", "Pd", "Pd", "Pd", "Pd", "Pd", "Pd", "Pd", "Pd", "Pd", "Pd", "Pd", "Pd", "Pd", "Pd", "Pd", "Pd", "Pd", "Pd", "Pd", "Pd", "Pd", "Pd", "Pd", "Pd", "Pd", "Pd", "Pd", "Pd", "Pd", "Pd", "Pd", "Pd", "Pd", "Pd", "Pd", "Pd", "Pd", "Pd", "Pd", "Pd", "Pd", "Pd", "Pd", "Pd", "Pd", "Pd", "Pd", "Pd", "Pd", "Pd", "Pd", "Pd", "Pd", "Pd", "Pd", "Pd", "Pd", "Pd", "Pd", "Pd", "Pd", "Pd", "Pd", "Pd", "Pd", "Pd", "Pd", "Pd", "Pd", "Pd", "Pd", "Pd", "Au", "Pd", "Pd", "Pd", "Pd", "Pd", "Pd", "Pd", "Pd", "Pd", "Pd", "Pd", "Pd", "Pd", "Pd", "Pd", "Pd", "Pd", "Pd", "Pd"], "cell": [[8.290332, -2.763444, 0.0], [2.763444, 8.290332, 0.0], [0.0, 0.0, 20.149965]], "positions": [[8.57082, 2.987712, 16.304786], [3.123164, 2.929693, 16.302582], [2.982075, 5.66942, 16.304349], [0.304384, 0.080219, 16.302692], [8.582058, 0.154115, 16.06733], [9.963754, 4.296985, 18.267874], [4.447149, 4.326468, 18.203978], [7.228592, 1.522775, 18.204784], [1.642428, 1.546118, 18.204238], [1.660325, 4.267813, 18.205195], [0.29456, 0.162451, 0.018278], [8.579531, 0.151792, 0.018337], [8.575358, 2.905177, 0.018095], [3.042854, 2.919866, 0.018227], [3.06349, 5.673813, 0.018629], [1.640629, 1.545372, 1.981966], [1.657656, 4.266589, 1.980754], [9.960496, 4.297843, 1.91836], [4.446447, 4.325907, 1.982371], [7.225553, 1.520991, 1.980885], [3.122478, 2.926674, 3.880056], [2.978646, 5.667399, 3.877511], [5.826375, 2.841242, 3.881541], [8.574189, 0.154411, 4.123112], [8.567802, 2.987136, 3.877382], [8.24296, 2.044377, 13.963435], [2.156216, 3.245136, 13.964196], [9.958106, 4.295942, 14.206693], [6.708998, -0.173301, 13.97711], [0.606846, 1.0306, 13.962167], [1.94279, 5.157209, 12.05437], [4.13096, 3.434416, 12.054416], [6.340288, 1.837454, 12.053427], [8.56394, 0.160493, 11.993422], [8.053878, 4.018981, 12.056679], [6.633289, -0.114701, 10.072558], [0.549571, 0.974087, 10.082643], [8.296509, 2.105456, 10.082635], [2.218024, 3.193612, 10.083819], [9.953268, 4.299786, 10.08432], [8.573464, 0.158367, 8.175536], [2.517861, 1.254112, 8.1164], [1.94405, 5.161632, 8.115933], [4.135821, 3.44462, 8.112929], [6.326741, 1.826097, 8.11736], [2.16101, 3.249904, 6.213641], [9.951293, 4.300834, 5.972706], [6.685503, -0.167943, 6.221217], [0.604764, 1.037931, 6.216756], [8.238385, 2.042595, 6.215556], [3.045293, 0.223424, 16.307772], [8.657177, 5.692279, 16.310865], [5.743777, 0.143047, 16.307413], [5.829386, 2.844314, 16.30258], [5.813657, 5.675422, 16.063583], [4.434941, 1.53559, 18.266632], [7.212479, -1.199624, 18.205534], [4.46522, 7.047927, 18.204714], [7.168927, 4.308862, 18.204355], [4.422791, -1.259976, 18.20531], [5.820931, 2.925602, 0.018199], [5.816286, 5.678015, 0.018472], [3.048303, 0.141449, 0.017481], [8.569527, 5.683424, 0.017954], [5.826366, 0.147181, 0.017823], [7.167171, 4.308684, 1.981772], [4.421297, -1.260037, 1.981132], [4.433406, 1.533202, 1.919168], [7.209113, -1.200429, 1.981908], [4.463085, 7.048096, 1.981329], [8.648523, 5.689581, 3.880802], [5.741209, 0.139005, 3.879915], [0.298908, 0.079571, 3.880172], [5.811474, 5.680199, 4.123036], [3.040133, 0.223638, 3.880046], [2.685494, -0.738961, 13.979901], [7.689528, 5.984009, 13.97826], [4.419335, 1.54544, 14.218129], [3.915516, 5.339306, 13.96025], [6.128196, 3.791722, 13.958693], [4.701673, -0.361786, 12.070327], [6.9141, -2.093409, 12.05911], [3.565207, 7.338233, 12.054131], [5.7983, 5.665976, 11.993429], [2.495757, 1.258741, 12.055557], [3.857545, 5.403063, 10.083501], [6.079565, 3.737231, 10.0828], [2.754762, -0.667231, 10.074432], [7.75391, 5.948434, 10.078053], [4.417912, 1.548876, 10.074935], [5.805423, 5.681241, 8.179606], [8.049601, 4.015503, 8.113412], [4.706462, -0.363761, 8.116742], [6.902547, -2.085712, 8.116263], [3.558661, 7.348091, 8.114236], [7.689648, 6.014791, 6.216818], [4.424244, 1.538136, 5.975949], [3.92185, 5.357186, 6.217555], [6.132968, 3.802821, 6.216925], [2.711524, -0.722388, 6.21896]]}}], "run_times": ["r²SCAN equation of state in the DFT code (1 atoms): 6 s on 16 vCPUs (AMD EPYC).", "vibrations with the learned potential PET-OMat (108 atoms): 68 s on 16 vCPUs (Intel Xeon).", "search for sites, and vibrations, with the learned potential PET-OMat, 4 runs (88 to 108 atoms): 115 to 262 s each on 16 vCPUs (AMD EPYC, Intel Xeon).", "r²SCAN relaxation, 14 runs (88 to 108 atoms): 31 to 583 s each on 16 vCPUs (AMD EPYC, Intel Xeon).", "search for the boundary's structure with the learned potential PET-OMat, 3 runs (88 to 100 atoms): 54 to 67 s each on 16 vCPUs (AMD EPYC, Intel Xeon)."]}